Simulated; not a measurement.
{"material": "Bi in Cu at 600 K", "family": "solutes at the grain boundaries of a chip's metals", "design": {"metal": "Cu", "solute": "Bi", "kelvin": 600}, "subject": "A solute's segregation to high-angle grain boundaries of a metal", "method": "The DFT code: r²SCAN with PAW at 420 eV and Gaussian smearing of 0.2 eV, extrapolated to none, with spin where the host is Ni, and a starting spin on solutes that may keep one. One solute lies in a cube of 108 atoms, or at one of three high-angle boundaries in a periodic bicrystal of 88 to 100. The learned potential PET-OMat (or PET-MAD, for O and F in Ni) picks up to four sites at each, and DFT relaxes them. The boundaries' widths, the harmonic vibrations and the thermal expansion come from such a potential. White and Coghlan's isotherm combines the sites. Each energy is corrected, from DFT's stress, for the strain that the cell would release if the grain could swell or the boundary widen. The boundary's stiffness is the potential's.", "check_against_measurements": {"summary": "Fourteen pairs, eleven in Cu or Ni and one each in Al, Pt and Nb, were compared with tracer diffusion, Auger spectra, microanalysis and boundary energies (among them Divinski and co-workers' on Ag, Bi, Ge and Ni in Cu), whose methods can differ by 0.3 eV, and by 0.9 for Fe in Cu. The change between two solutes, which was tested only in Cu and Ni, was 0.28 eV off, against 0.46 for predicting no change (in Cu alone, 0.27 against 0.34), with 17 of 18 large changes in the right direction, and our values were on average 0.2 eV too strong, and up to 0.5, or 0.7 for Co in Nb, a metal that isn't offered because one of our boundaries in it is unsound. The measured values were about 0.6 of ours, so the error grows with the strength, and none stronger than −1.1 eV was checked outside Fe. In Fe, which isn't offered, ten pairs did worse than predicting no change (0.55 against 0.35). Six more pairs, whose measurements are probably only bounds, came out 0.2 to 0.7 eV stronger than those, and nothing checks a solute in Ag, the deepest site or the added volume. The clean boundaries' energies, which the reports print, failed a check against hot metals (0.92 J/m² in Cu, against 0.63).", "properties": {"free energy of segregation to the boundaries": {"bar": "missed, with an error in a change of 0.28 eV on the fourteen pairs that we picked after seeing the measurements and before calculating, which is just at the bar and beats the 0.46 of predicting no change, and of 0.47 eV, with 12 of 18 large changes in the right direction, under the rules as first written, where predicting no change gives 0.39", "least_change_taken_as_resolved": "0.55 eV"}}, "failed": {"a clean boundary's energy": "an error in a change of 0.60 in the logarithm, against a bar of 0.30 and 0.50 for predicting no change"}}, "limits": "Three ordered boundaries stand for a polycrystal's. The sites fill independently, so solutes neither attract nor repel one another, beyond their own images 7 to 10 Å away. Whether the solute would dissolve or precipitate isn't tested. A site is set aside if the boundary rebuilds around it and stays so without the solute. In the small cell one grain can slide about 1 Å towards a solute. Such sites are kept, and their number is rough. A solute with no preference comes out near −0.05 eV, since the sites that are counted can make several monolayers. A solute with spin starts from one state in each cell, and no lower one is sought. In test cells of non-magnetic metals, of which only Cu's had a grain boundary, other starts lowered none by more than 0.13 eV, except Co in Au (0.7 eV).", "values": [{"property": "volume that one dissolved atom adds", "value": 16.299, "unit": "Å³"}, {"property": "free energy of segregation to the boundaries", "value": -1.044, "unit": "eV"}, {"property": "segregation energy at the deepest site that was calculated", "value": -1.522, "unit": "eV"}], "free_energy_of_segregation_eV_by_kelvin": {"400": -1.065, "500": -1.054, "600": -1.044, "700": -1.033, "800": -1.019, "900": -1.004}, "report": "Cu is fcc here, with a = 3.577 Å and a bulk modulus of 163 GPa.\nIn the grain, Bi (in place of one Cu, 12 neighbours at 2.67 Å and the next at 3.60) changes the volume by +16.30 Å³, or +142% of one Cu atom's. The learned potential PET-OMat relaxed that cell, and r²SCAN's forces on it were too small to ask for a further step.\nThe energy to move one Bi from the grain to each site, without vibrations, so that a negative one attracts it. The learned potential PET-OMat picked and first relaxed these sites, and r²SCAN in the DFT code relaxed them further wherever its forces asked for that. A site's number names a place in that clean boundary, and is the same for every solute in this metal. Its count can take in other sites that are nearly alike.\n  Σ5(210) tilt, clean 1.04 J/m² at 0 K:\n    -1.52 eV, counted as 7.0 sites/nm² (in place of one Cu, 0.0 Å from site 3, 12 neighbours at 2.74–2.81 Å and the next at 3.56)\n    -1.12 eV, counted as 14.0 sites/nm² (in place of one Cu, 0.5 Å from site 2, 15 neighbours at 2.61–3.23 Å and the next at 3.57)\n    -1.04 eV, counted as 14.0 sites/nm² (in place of one Cu, 0.3 Å from site 1, with like sites only 2.27 Å apart, 10 neighbours at 2.43–2.93 Å and the next at 3.38)\n    Sites set aside, since the metal stayed rebuilt in the potential once the solute was gone: 1.\n  Σ9(221) tilt, clean 0.86 J/m² at 0 K:\n    -0.68 eV, counted as 5.2 sites/nm² (in place of one Cu, 0.4 Å from site 3, with like sites only 2.53 Å apart, 11 neighbours at 2.50–2.89 Å and the next at 3.28)\n    -0.65 eV, counted as 5.2 sites/nm² (in place of one Cu, 0.3 Å from site 4, with like sites only 2.53 Å apart, 11 neighbours at 2.51–2.89 Å and the next at 3.26)\n    -0.65 eV, counted as 10.4 sites/nm² (in place of one Cu, 0.3 Å from site 5, with like sites only 2.53 Å apart, 13 neighbours at 2.62–3.18 Å and the next at 3.74)\n    Sites set aside, since the metal stayed rebuilt in the potential once the solute was gone: 3.\n  Σ5(100) twist, clean 0.87 J/m² at 0 K:\n    -1.15 eV, counted as 6.3 sites/nm² (in place of one Cu, 0.0 Å from site 2, 12 neighbours at 2.73–2.77 Å and the next at 3.49)\n    -1.12 eV, counted as 6.3 sites/nm² (in place of one Cu, 0.2 Å from site 4, 12 neighbours at 2.74–2.76 Å and the next at 3.50)\n    Sites set aside, since the metal stayed rebuilt in the potential once the solute was gone: 1.\nTo the three boundaries together, at 600 K and a quarter of a monolayer, the free energy of segregation is -1.04 eV. It would be -1.14 without the vibrations and thermal expansion, which are the learned potential's, on the structures that it relaxed.", "cells": [{"cell": "clean grain", "dft_version": "0.2.0", "k_mesh": [6, 6, 6], "energy_eV": -716173.368090774, "stress_GPa": [[-0.0239, 0.0, -0.0], [0.0, -0.0239, -0.0], [-0.0, -0.0, -0.0239]], "total_site_moment_bohr_magnetons": 0.0, "start_made_by": "the ideal lattice", "start_angstrom": {"symbols": ["Cu", "Cu", "Cu", "Cu", "Cu", "Cu", "Cu", "Cu", "Cu", "Cu", "Cu", "Cu", "Cu", "Cu", "Cu", "Cu", "Cu", "Cu", "Cu", "Cu", "Cu", "Cu", "Cu", "Cu", "Cu", "Cu", "Cu", "Cu", "Cu", "Cu", "Cu", "Cu", "Cu", "Cu", "Cu", "Cu", "Cu", "Cu", "Cu", "Cu", "Cu", "Cu", "Cu", "Cu", "Cu", "Cu", "Cu", "Cu", "Cu", "Cu", "Cu", "Cu", "Cu", "Cu", "Cu", "Cu", "Cu", "Cu", "Cu", "Cu", "Cu", "Cu", "Cu", "Cu", "Cu", "Cu", "Cu", "Cu", "Cu", "Cu", "Cu", "Cu", "Cu", "Cu", "Cu", "Cu", "Cu", "Cu", "Cu", "Cu", "Cu", "Cu", "Cu", "Cu", "Cu", "Cu", "Cu", "Cu", "Cu", "Cu", "Cu", "Cu", "Cu", "Cu", "Cu", "Cu", "Cu", "Cu", "Cu", "Cu", "Cu", "Cu", "Cu", "Cu", "Cu", "Cu", "Cu", "Cu"], "cell": [[10.7304, 0.0, 0.0], [0.0, 10.7304, 0.0], [0.0, 0.0, 10.7304]], "positions": [[0.0, 0.0, 0.0], [0.0, 1.7884, 1.7884], [1.7884, 0.0, 1.7884], [1.7884, 1.7884, 0.0], [0.0, 0.0, 3.5768], [0.0, 1.7884, 5.3652], [1.7884, 0.0, 5.3652], [1.7884, 1.7884, 3.5768], [0.0, 0.0, 7.1536], [0.0, 1.7884, 8.942], [1.7884, 0.0, 8.942], [1.7884, 1.7884, 7.1536], [0.0, 3.5768, 0.0], [0.0, 5.3652, 1.7884], [1.7884, 3.5768, 1.7884], [1.7884, 5.3652, 0.0], [0.0, 3.5768, 3.5768], [0.0, 5.3652, 5.3652], [1.7884, 3.5768, 5.3652], [1.7884, 5.3652, 3.5768], [0.0, 3.5768, 7.1536], [0.0, 5.3652, 8.942], [1.7884, 3.5768, 8.942], [1.7884, 5.3652, 7.1536], [0.0, 7.1536, 0.0], [0.0, 8.942, 1.7884], [1.7884, 7.1536, 1.7884], [1.7884, 8.942, 0.0], [0.0, 7.1536, 3.5768], [0.0, 8.942, 5.3652], [1.7884, 7.1536, 5.3652], [1.7884, 8.942, 3.5768], [0.0, 7.1536, 7.1536], [0.0, 8.942, 8.942], [1.7884, 7.1536, 8.942], [1.7884, 8.942, 7.1536], [3.5768, 0.0, 0.0], [3.5768, 1.7884, 1.7884], [5.3652, 0.0, 1.7884], [5.3652, 1.7884, 0.0], [3.5768, 0.0, 3.5768], [3.5768, 1.7884, 5.3652], [5.3652, 0.0, 5.3652], [5.3652, 1.7884, 3.5768], [3.5768, 0.0, 7.1536], [3.5768, 1.7884, 8.942], [5.3652, 0.0, 8.942], [5.3652, 1.7884, 7.1536], [3.5768, 3.5768, 0.0], [3.5768, 5.3652, 1.7884], [5.3652, 3.5768, 1.7884], [5.3652, 5.3652, 0.0], [3.5768, 3.5768, 3.5768], [3.5768, 5.3652, 5.3652], [5.3652, 3.5768, 5.3652], [5.3652, 5.3652, 3.5768], [3.5768, 3.5768, 7.1536], [3.5768, 5.3652, 8.942], [5.3652, 3.5768, 8.942], [5.3652, 5.3652, 7.1536], [3.5768, 7.1536, 0.0], [3.5768, 8.942, 1.7884], [5.3652, 7.1536, 1.7884], [5.3652, 8.942, 0.0], [3.5768, 7.1536, 3.5768], [3.5768, 8.942, 5.3652], [5.3652, 7.1536, 5.3652], [5.3652, 8.942, 3.5768], [3.5768, 7.1536, 7.1536], [3.5768, 8.942, 8.942], [5.3652, 7.1536, 8.942], [5.3652, 8.942, 7.1536], [7.1536, 0.0, 0.0], [7.1536, 1.7884, 1.7884], [8.942, 0.0, 1.7884], [8.942, 1.7884, 0.0], [7.1536, 0.0, 3.5768], [7.1536, 1.7884, 5.3652], [8.942, 0.0, 5.3652], [8.942, 1.7884, 3.5768], [7.1536, 0.0, 7.1536], [7.1536, 1.7884, 8.942], [8.942, 0.0, 8.942], [8.942, 1.7884, 7.1536], [7.1536, 3.5768, 0.0], [7.1536, 5.3652, 1.7884], [8.942, 3.5768, 1.7884], [8.942, 5.3652, 0.0], [7.1536, 3.5768, 3.5768], [7.1536, 5.3652, 5.3652], [8.942, 3.5768, 5.3652], [8.942, 5.3652, 3.5768], [7.1536, 3.5768, 7.1536], [7.1536, 5.3652, 8.942], [8.942, 3.5768, 8.942], [8.942, 5.3652, 7.1536], [7.1536, 7.1536, 0.0], [7.1536, 8.942, 1.7884], [8.942, 7.1536, 1.7884], [8.942, 8.942, 0.0], [7.1536, 7.1536, 3.5768], [7.1536, 8.942, 5.3652], [8.942, 7.1536, 5.3652], [8.942, 8.942, 3.5768], [7.1536, 7.1536, 7.1536], [7.1536, 8.942, 8.942], [8.942, 7.1536, 8.942], [8.942, 8.942, 7.1536]]}, "relaxed_by_dft_angstrom": {"symbols": ["Cu", "Cu", "Cu", "Cu", "Cu", "Cu", "Cu", "Cu", "Cu", "Cu", "Cu", "Cu", "Cu", "Cu", "Cu", "Cu", "Cu", "Cu", "Cu", "Cu", "Cu", "Cu", "Cu", "Cu", "Cu", "Cu", "Cu", "Cu", "Cu", "Cu", "Cu", "Cu", "Cu", "Cu", "Cu", "Cu", "Cu", "Cu", "Cu", "Cu", "Cu", "Cu", "Cu", "Cu", "Cu", "Cu", "Cu", "Cu", "Cu", "Cu", "Cu", "Cu", "Cu", "Cu", "Cu", "Cu", "Cu", "Cu", "Cu", "Cu", "Cu", "Cu", "Cu", "Cu", "Cu", "Cu", "Cu", "Cu", "Cu", "Cu", "Cu", "Cu", "Cu", "Cu", "Cu", "Cu", "Cu", "Cu", "Cu", "Cu", "Cu", "Cu", "Cu", "Cu", "Cu", "Cu", "Cu", "Cu", "Cu", "Cu", "Cu", "Cu", "Cu", "Cu", "Cu", "Cu", "Cu", "Cu", "Cu", "Cu", "Cu", "Cu", "Cu", "Cu", "Cu", "Cu", "Cu", "Cu"], "cell": [[10.7304, 0.0, 0.0], [0.0, 10.7304, 0.0], [0.0, 0.0, 10.7304]], "positions": [[-0.0, -0.0, -0.0], [-0.0, 1.7884, 1.7884], [1.7884, -0.0, 1.7884], [1.7884, 1.7884, -0.0], [-0.0, -0.0, 3.5768], [-0.0, 1.7884, 5.3652], [1.7884, -0.0, 5.3652], [1.7884, 1.7884, 3.5768], [-0.0, -0.0, 7.1536], [-0.0, 1.7884, 8.942], [1.7884, -0.0, 8.942], [1.7884, 1.7884, 7.1536], [-0.0, 3.5768, -0.0], [-0.0, 5.3652, 1.7884], [1.7884, 3.5768, 1.7884], [1.7884, 5.3652, -0.0], [-0.0, 3.5768, 3.5768], [-0.0, 5.3652, 5.3652], [1.7884, 3.5768, 5.3652], [1.7884, 5.3652, 3.5768], [-0.0, 3.5768, 7.1536], [-0.0, 5.3652, 8.942], [1.7884, 3.5768, 8.942], [1.7884, 5.3652, 7.1536], [-0.0, 7.1536, -0.0], [-0.0, 8.942, 1.7884], [1.7884, 7.1536, 1.7884], [1.7884, 8.942, -0.0], [-0.0, 7.1536, 3.5768], [-0.0, 8.942, 5.3652], [1.7884, 7.1536, 5.3652], [1.7884, 8.942, 3.5768], [-0.0, 7.1536, 7.1536], [-0.0, 8.942, 8.942], [1.7884, 7.1536, 8.942], [1.7884, 8.942, 7.1536], [3.5768, -0.0, -0.0], [3.5768, 1.7884, 1.7884], [5.3652, -0.0, 1.7884], [5.3652, 1.7884, -0.0], [3.5768, -0.0, 3.5768], [3.5768, 1.7884, 5.3652], [5.3652, -0.0, 5.3652], [5.3652, 1.7884, 3.5768], [3.5768, -0.0, 7.1536], [3.5768, 1.7884, 8.942], [5.3652, -0.0, 8.942], [5.3652, 1.7884, 7.1536], [3.5768, 3.5768, -0.0], [3.5768, 5.3652, 1.7884], [5.3652, 3.5768, 1.7884], [5.3652, 5.3652, -0.0], [3.5768, 3.5768, 3.5768], [3.5768, 5.3652, 5.3652], [5.3652, 3.5768, 5.3652], [5.3652, 5.3652, 3.5768], [3.5768, 3.5768, 7.1536], [3.5768, 5.3652, 8.942], [5.3652, 3.5768, 8.942], [5.3652, 5.3652, 7.1536], [3.5768, 7.1536, -0.0], [3.5768, 8.942, 1.7884], [5.3652, 7.1536, 1.7884], [5.3652, 8.942, -0.0], [3.5768, 7.1536, 3.5768], [3.5768, 8.942, 5.3652], [5.3652, 7.1536, 5.3652], [5.3652, 8.942, 3.5768], [3.5768, 7.1536, 7.1536], [3.5768, 8.942, 8.942], [5.3652, 7.1536, 8.942], [5.3652, 8.942, 7.1536], [7.1536, -0.0, -0.0], [7.1536, 1.7884, 1.7884], [8.942, -0.0, 1.7884], [8.942, 1.7884, -0.0], [7.1536, -0.0, 3.5768], [7.1536, 1.7884, 5.3652], [8.942, -0.0, 5.3652], [8.942, 1.7884, 3.5768], [7.1536, -0.0, 7.1536], [7.1536, 1.7884, 8.942], [8.942, -0.0, 8.942], [8.942, 1.7884, 7.1536], [7.1536, 3.5768, -0.0], [7.1536, 5.3652, 1.7884], [8.942, 3.5768, 1.7884], [8.942, 5.3652, -0.0], [7.1536, 3.5768, 3.5768], [7.1536, 5.3652, 5.3652], [8.942, 3.5768, 5.3652], [8.942, 5.3652, 3.5768], [7.1536, 3.5768, 7.1536], [7.1536, 5.3652, 8.942], [8.942, 3.5768, 8.942], [8.942, 5.3652, 7.1536], [7.1536, 7.1536, -0.0], [7.1536, 8.942, 1.7884], [8.942, 7.1536, 1.7884], [8.942, 8.942, -0.0], [7.1536, 7.1536, 3.5768], [7.1536, 8.942, 5.3652], [8.942, 7.1536, 5.3652], [8.942, 8.942, 3.5768], [7.1536, 7.1536, 7.1536], [7.1536, 8.942, 8.942], [8.942, 7.1536, 8.942], [8.942, 8.942, 7.1536]]}}, {"cell": "grain with one Bi", "site": "in place of one Cu, 12 neighbours at 2.67 Å and the next at 3.60", "energy_from_the_grain_eV": 0.0, "k_mesh": [6, 6, 6], "energy_eV": -721951.2544058537, "stress_GPa": [[-2.1768, -0.0, 0.0], [-0.0, -2.1768, -0.0], [0.0, -0.0, -2.1768]], "total_site_moment_bohr_magnetons": 0.0, "start_made_by": "relaxation in the learned potential PET-OMat", "start_angstrom": {"symbols": ["Bi", "Cu", "Cu", "Cu", "Cu", "Cu", "Cu", "Cu", "Cu", "Cu", "Cu", "Cu", "Cu", "Cu", "Cu", "Cu", "Cu", "Cu", "Cu", "Cu", "Cu", "Cu", "Cu", "Cu", "Cu", "Cu", "Cu", "Cu", "Cu", "Cu", "Cu", "Cu", "Cu", "Cu", "Cu", "Cu", "Cu", "Cu", "Cu", "Cu", "Cu", "Cu", "Cu", "Cu", "Cu", "Cu", "Cu", "Cu", "Cu", "Cu", "Cu", "Cu", "Cu", "Cu", "Cu", "Cu", "Cu", "Cu", "Cu", "Cu", "Cu", "Cu", "Cu", "Cu", "Cu", "Cu", "Cu", "Cu", "Cu", "Cu", "Cu", "Cu", "Cu", "Cu", "Cu", "Cu", "Cu", "Cu", "Cu", "Cu", "Cu", "Cu", "Cu", "Cu", "Cu", "Cu", "Cu", "Cu", "Cu", "Cu", "Cu", "Cu", "Cu", "Cu", "Cu", "Cu", "Cu", "Cu", "Cu", "Cu", "Cu", "Cu", "Cu", "Cu", "Cu", "Cu", "Cu", "Cu"], "cell": [[10.7304, 0.0, 0.0], [0.0, 10.7304, 0.0], [0.0, 0.0, 10.7304]], "positions": [[0.001141, 0.002503, 0.005775], [0.001141, 1.887571, 1.890843], [1.886209, 0.002503, 1.890843], [1.886209, 1.887571, 0.005775], [0.001141, 0.002503, 3.60509], [0.001141, 1.799864, 5.370975], [1.798502, 0.002503, 5.370975], [1.806346, 1.807707, 3.608012], [0.001141, 0.002503, 7.136861], [0.001141, 1.887571, 8.851108], [1.886209, 0.002503, 8.851108], [1.806346, 1.807707, 7.133939], [0.001141, 3.601818, 0.005775], [0.001141, 5.367703, 1.803136], [1.806346, 3.60474, 1.810979], [1.798502, 5.367703, 0.005775], [0.001141, 3.610064, 3.613336], [0.001141, 5.367703, 5.370975], [1.800175, 3.589684, 5.370975], [1.800175, 5.367703, 3.592956], [0.001141, 3.610064, 7.128614], [0.001141, 5.367703, 8.938814], [1.806346, 3.60474, 8.930971], [1.800175, 5.367703, 7.148995], [0.001141, 7.133589, 0.005775], [0.001141, 8.847836, 1.890843], [1.806346, 7.130667, 1.810979], [1.886209, 8.847836, 0.005775], [0.001141, 7.125342, 3.613336], [0.001141, 8.935542, 5.370975], [1.800175, 7.145722, 5.370975], [1.806346, 8.927699, 3.608012], [0.001141, 7.125342, 7.128614], [0.001141, 8.847836, 8.851108], [1.806346, 7.130667, 8.930971], [1.806346, 8.927699, 7.133939], [3.600456, 0.002503, 0.005775], [3.603378, 1.807707, 1.810979], [5.366341, 0.002503, 1.803136], [5.366341, 1.799864, 0.005775], [3.608702, 0.002503, 3.613336], [3.588322, 1.801537, 5.370975], [5.366341, 0.002503, 5.370975], [5.366341, 1.801537, 3.592956], [3.608702, 0.002503, 7.128614], [3.603378, 1.807707, 8.930971], [5.366341, 0.002503, 8.938814], [5.366341, 1.801537, 7.148995], [3.608702, 3.610064, 0.005775], [3.588322, 5.367703, 1.804809], [5.366341, 3.589684, 1.804809], [5.366341, 5.367703, 0.005775], [3.587115, 3.588477, 3.591749], [3.585417, 5.367703, 5.370975], [5.366341, 3.586779, 5.370975], [5.366341, 5.367703, 3.590051], [3.587115, 3.588477, 7.150202], [3.588322, 5.367703, 8.937142], [5.366341, 3.589684, 8.937142], [5.366341, 5.367703, 7.151899], [3.608702, 7.125342, 0.005775], [3.603378, 8.927699, 1.810979], [5.366341, 7.145722, 1.804809], [5.366341, 8.935542, 0.005775], [3.587115, 7.14693, 3.591749], [3.588322, 8.93387, 5.370975], [5.366341, 7.148627, 5.370975], [5.366341, 8.93387, 3.592956], [3.587115, 7.14693, 7.150202], [3.603378, 8.927699, 8.930971], [5.366341, 7.145722, 8.937142], [5.366341, 8.93387, 7.148995], [7.132227, 0.002503, 0.005775], [7.129305, 1.807707, 1.810979], [8.846474, 0.002503, 1.890843], [8.846474, 1.887571, 0.005775], [7.123981, 0.002503, 3.613336], [7.144361, 1.801537, 5.370975], [8.934181, 0.002503, 5.370975], [8.926337, 1.807707, 3.608012], [7.123981, 0.002503, 7.128614], [7.129305, 1.807707, 8.930971], [8.846474, 0.002503, 8.851108], [8.926337, 1.807707, 7.133939], [7.123981, 3.610064, 0.005775], [7.144361, 5.367703, 1.804809], [8.926337, 3.60474, 1.810979], [8.934181, 5.367703, 0.005775], [7.145568, 3.588477, 3.591749], [7.147265, 5.367703, 5.370975], [8.932508, 3.589684, 5.370975], [8.932508, 5.367703, 3.592956], [7.145568, 3.588477, 7.150202], [7.144361, 5.367703, 8.937142], [8.926337, 3.60474, 8.930971], [8.932508, 5.367703, 7.148995], [7.123981, 7.125342, 0.005775], [7.129305, 8.927699, 1.810979], [8.926337, 7.130667, 1.810979], [8.846474, 8.847836, 0.005775], [7.145568, 7.14693, 3.591749], [7.144361, 8.93387, 5.370975], [8.932508, 7.145722, 5.370975], [8.926337, 8.927699, 3.608012], [7.145568, 7.14693, 7.150202], [7.129305, 8.927699, 8.930971], [8.926337, 7.130667, 8.930971], [8.926337, 8.927699, 7.133939]]}, "relaxed_by_dft_angstrom": {"symbols": ["Bi", "Cu", "Cu", "Cu", "Cu", "Cu", "Cu", "Cu", "Cu", "Cu", "Cu", "Cu", "Cu", "Cu", "Cu", "Cu", "Cu", "Cu", "Cu", "Cu", "Cu", "Cu", "Cu", "Cu", "Cu", "Cu", "Cu", "Cu", "Cu", "Cu", "Cu", "Cu", "Cu", "Cu", "Cu", "Cu", "Cu", "Cu", "Cu", "Cu", "Cu", "Cu", "Cu", "Cu", "Cu", "Cu", "Cu", "Cu", "Cu", "Cu", "Cu", "Cu", "Cu", "Cu", "Cu", "Cu", "Cu", "Cu", "Cu", "Cu", "Cu", "Cu", "Cu", "Cu", "Cu", "Cu", "Cu", "Cu", "Cu", "Cu", "Cu", "Cu", "Cu", "Cu", "Cu", "Cu", "Cu", "Cu", "Cu", "Cu", "Cu", "Cu", "Cu", "Cu", "Cu", "Cu", "Cu", "Cu", "Cu", "Cu", "Cu", "Cu", "Cu", "Cu", "Cu", "Cu", "Cu", "Cu", "Cu", "Cu", "Cu", "Cu", "Cu", "Cu", "Cu", "Cu", "Cu", "Cu"], "cell": [[10.7304, 0.0, 0.0], [0.0, 10.7304, 0.0], [0.0, 0.0, 10.7304]], "positions": [[0.001141, 0.002503, 0.005775], [0.001141, 1.887571, 1.890843], [1.886209, 0.002503, 1.890843], [1.886209, 1.887571, 0.005775], [0.001141, 0.002503, 3.60509], [0.001141, 1.799864, 5.370975], [1.798502, 0.002503, 5.370975], [1.806345, 1.807707, 3.608012], [0.001141, 0.002503, 7.136861], [0.001141, 1.887571, 8.851108], [1.886209, 0.002503, 8.851108], [1.806345, 1.807707, 7.133939], [0.001141, 3.601818, 0.005775], [0.001141, 5.367703, 1.803136], [1.806345, 3.60474, 1.810979], [1.798502, 5.367703, 0.005775], [0.001141, 3.610064, 3.613336], [0.001141, 5.367703, 5.370975], [1.800175, 3.589684, 5.370975], [1.800175, 5.367703, 3.592956], [0.001141, 3.610064, 7.128614], [0.001141, 5.367703, 8.938814], [1.806345, 3.60474, 8.930971], [1.800175, 5.367703, 7.148995], [0.001141, 7.133589, 0.005775], [0.001141, 8.847836, 1.890843], [1.806345, 7.130667, 1.810979], [1.886209, 8.847836, 0.005775], [0.001141, 7.125342, 3.613336], [0.001141, 8.935542, 5.370975], [1.800175, 7.145722, 5.370975], [1.806345, 8.927699, 3.608012], [0.001141, 7.125342, 7.128614], [0.001141, 8.847836, 8.851108], [1.806345, 7.130667, 8.930971], [1.806345, 8.927699, 7.133939], [3.600456, 0.002503, 0.005775], [3.603378, 1.807707, 1.810979], [5.366341, 0.002503, 1.803136], [5.366341, 1.799864, 0.005775], [3.608702, 0.002503, 3.613336], [3.588322, 1.801537, 5.370975], [5.366341, 0.002503, 5.370975], [5.366341, 1.801537, 3.592956], [3.608702, 0.002503, 7.128614], [3.603378, 1.807707, 8.930971], [5.366341, 0.002503, 8.938814], [5.366341, 1.801537, 7.148995], [3.608702, 3.610064, 0.005775], [3.588322, 5.367703, 1.804809], [5.366341, 3.589684, 1.804809], [5.366341, 5.367703, 0.005775], [3.587115, 3.588477, 3.591749], [3.585417, 5.367703, 5.370975], [5.366341, 3.586779, 5.370975], [5.366341, 5.367703, 3.590051], [3.587115, 3.588477, 7.150202], [3.588322, 5.367703, 8.937142], [5.366341, 3.589684, 8.937142], [5.366341, 5.367703, 7.151899], [3.608702, 7.125342, 0.005775], [3.603378, 8.927699, 1.810979], [5.366341, 7.145722, 1.804809], [5.366341, 8.935542, 0.005775], [3.587115, 7.14693, 3.591749], [3.588322, 8.93387, 5.370975], [5.366341, 7.148627, 5.370975], [5.366341, 8.93387, 3.592956], [3.587115, 7.14693, 7.150202], [3.603378, 8.927699, 8.930971], [5.366341, 7.145722, 8.937142], [5.366341, 8.93387, 7.148995], [7.132227, 0.002503, 0.005775], [7.129305, 1.807707, 1.810979], [8.846474, 0.002503, 1.890843], [8.846474, 1.887571, 0.005775], [7.12398, 0.002503, 3.613336], [7.144361, 1.801537, 5.370975], [8.93418, 0.002503, 5.370975], [8.926337, 1.807707, 3.608012], [7.12398, 0.002503, 7.128614], [7.129305, 1.807707, 8.930971], [8.846474, 0.002503, 8.851108], [8.926337, 1.807707, 7.133939], [7.12398, 3.610064, 0.005775], [7.144361, 5.367703, 1.804809], [8.926337, 3.60474, 1.810979], [8.93418, 5.367703, 0.005775], [7.145568, 3.588477, 3.591749], [7.147265, 5.367703, 5.370975], [8.932508, 3.589684, 5.370975], [8.932508, 5.367703, 3.592956], [7.145568, 3.588477, 7.150202], [7.144361, 5.367703, 8.937142], [8.926337, 3.60474, 8.930971], [8.932508, 5.367703, 7.148995], [7.12398, 7.125342, 0.005775], [7.129305, 8.927699, 1.810979], [8.926337, 7.130667, 1.810979], [8.846474, 8.847836, 0.005775], [7.145568, 7.14693, 3.591749], [7.144361, 8.93387, 5.370975], [8.932508, 7.145722, 5.370975], [8.926337, 8.927699, 3.608012], [7.145568, 7.14693, 7.150202], [7.129305, 8.927699, 8.930971], [8.926337, 7.130667, 8.930971], [8.926337, 8.927699, 7.133939]]}}, {"cell": "clean Σ5(210) tilt boundary", "dft_version": "0.2.0", "k_mesh": [5, 4, 2], "energy_eV": -583541.2245810655, "stress_GPa": [[1.6863, 0.0022, -0.0422], [0.0022, 2.2322, -0.0148], [-0.0422, -0.0148, 0.4077]], "total_site_moment_bohr_magnetons": 0.0, "start_made_by": "relaxation in the learned potential PET-OMat", "start_angstrom": {"symbols": ["Cu", "Cu", "Cu", "Cu", "Cu", "Cu", "Cu", "Cu", "Cu", "Cu", "Cu", "Cu", "Cu", "Cu", "Cu", "Cu", "Cu", "Cu", "Cu", "Cu", "Cu", "Cu", "Cu", "Cu", "Cu", "Cu", "Cu", "Cu", "Cu", "Cu", "Cu", "Cu", "Cu", "Cu", "Cu", "Cu", "Cu", "Cu", "Cu", "Cu", "Cu", "Cu", "Cu", "Cu", "Cu", "Cu", "Cu", "Cu", "Cu", "Cu", "Cu", "Cu", "Cu", "Cu", "Cu", "Cu", "Cu", "Cu", "Cu", "Cu", "Cu", "Cu", "Cu", "Cu", "Cu", "Cu", "Cu", "Cu", "Cu", "Cu", "Cu", "Cu", "Cu", "Cu", "Cu", "Cu", "Cu", "Cu", "Cu", "Cu", "Cu", "Cu", "Cu", "Cu", "Cu", "Cu", "Cu", "Cu"], "cell": [[7.1536, 0.0, 0.0], [0.0, 7.997968, -0.0], [1.758593, 0.866447, 18.300013]], "positions": [[3.562939, 0.94351, 14.136372], [5.345896, 2.512504, 15.267033], [3.558247, 4.099285, 15.811182], [3.557075, 1.659672, 16.693875], [5.344671, 3.305756, 17.542357], [7.162472, 0.019972, 0.011272], [1.796867, 1.599619, 0.7802], [3.584463, 3.245703, 1.628682], [3.583291, 0.806091, 2.511375], [1.795642, 2.392871, 3.055524], [1.790199, 7.960849, 4.186185], [5.35631, 2.478692, 12.999108], [3.5673, 4.066663, 12.468196], [3.568505, 1.630725, 11.571535], [5.35801, 3.269943, 10.727348], [1.781552, 0.850951, 9.980081], [3.570769, 2.452688, 9.161279], [5.359986, 4.054424, 8.342476], [1.783528, 1.635432, 7.595209], [3.573033, 3.27465, 6.751022], [3.574239, 0.838712, 5.854361], [1.785228, 2.426683, 5.32345], [5.351339, 4.942494, 14.136372], [7.134296, 6.511488, 15.267033], [5.346647, 8.098268, 15.811182], [5.345475, 5.658656, 16.693875], [7.133071, 7.30474, 17.542357], [1.797272, 4.018956, 0.011272], [3.585267, 5.598603, 0.7802], [5.372863, 7.244687, 1.628682], [5.371691, 4.805074, 2.511375], [3.584042, 6.391855, 3.055524], [3.578599, 3.961865, 4.186185], [7.14471, 6.477676, 12.999108], [5.3557, 8.065647, 12.468196], [5.356905, 5.629709, 11.571535], [7.14641, 7.268927, 10.727348], [3.569952, 4.849935, 9.980081], [5.359169, 6.451671, 9.161279], [7.148386, 8.053408, 8.342476], [3.571928, 5.634416, 7.595209], [5.361433, 7.273634, 6.751022], [5.362639, 4.837696, 5.854361], [3.573628, 6.425667, 5.32345], [7.139739, 0.94351, 14.136372], [1.769096, 2.512504, 15.267033], [7.135047, 4.099285, 15.811182], [7.133875, 1.659672, 16.693875], [1.767871, 3.305756, 17.542357], [3.585672, 0.019972, 0.011272], [5.373667, 1.599619, 0.7802], [7.161263, 3.245703, 1.628682], [7.160091, 0.806091, 2.511375], [5.372442, 2.392871, 3.055524], [5.366999, 7.960849, 4.186185], [1.77951, 2.478692, 12.999108], [7.1441, 4.066663, 12.468196], [7.145305, 1.630725, 11.571535], [1.78121, 3.269943, 10.727348], [5.358352, 0.850951, 9.980081], [7.147569, 2.452688, 9.161279], [1.783186, 4.054424, 8.342476], [5.360328, 1.635432, 7.595209], [7.149833, 3.27465, 6.751022], [7.151039, 0.838712, 5.854361], [5.362028, 2.426683, 5.32345], [1.774539, 4.942494, 14.136372], [3.557496, 6.511488, 15.267033], [1.769847, 8.098268, 15.811182], [1.768675, 5.658656, 16.693875], [3.556271, 7.30474, 17.542357], [5.374072, 4.018956, 0.011272], [7.162067, 5.598603, 0.7802], [1.796063, 7.244687, 1.628682], [1.794891, 4.805074, 2.511375], [7.160842, 6.391855, 3.055524], [7.155399, 3.961865, 4.186185], [3.56791, 6.477676, 12.999108], [1.7789, 8.065647, 12.468196], [1.780105, 5.629709, 11.571535], [3.56961, 7.268927, 10.727348], [7.146752, 4.849935, 9.980081], [1.782369, 6.451671, 9.161279], [3.571586, 8.053408, 8.342476], [7.148728, 5.634416, 7.595209], [1.784633, 7.273634, 6.751022], [1.785839, 4.837696, 5.854361], [7.150428, 6.425667, 5.32345]]}, "relaxed_by_dft_angstrom": {"symbols": ["Cu", "Cu", "Cu", "Cu", "Cu", "Cu", "Cu", "Cu", "Cu", "Cu", "Cu", "Cu", "Cu", "Cu", "Cu", "Cu", "Cu", "Cu", "Cu", "Cu", "Cu", "Cu", "Cu", "Cu", "Cu", "Cu", "Cu", "Cu", "Cu", "Cu", "Cu", "Cu", "Cu", "Cu", "Cu", "Cu", "Cu", "Cu", "Cu", "Cu", "Cu", "Cu", "Cu", "Cu", "Cu", "Cu", "Cu", "Cu", "Cu", "Cu", "Cu", "Cu", "Cu", "Cu", "Cu", "Cu", "Cu", "Cu", "Cu", "Cu", "Cu", "Cu", "Cu", "Cu", "Cu", "Cu", "Cu", "Cu", "Cu", "Cu", "Cu", "Cu", "Cu", "Cu", "Cu", "Cu", "Cu", "Cu", "Cu", "Cu", "Cu", "Cu", "Cu", "Cu", "Cu", "Cu", "Cu", "Cu"], "cell": [[7.1536, 0.0, 0.0], [0.0, 7.997968, 0.0], [1.758593, 0.866447, 18.300013]], "positions": [[3.562939, 0.94351, 14.136372], [5.345896, 2.512504, 15.267033], [3.558247, 4.099284, 15.811182], [3.557075, 1.659672, 16.693875], [5.344671, 3.305756, 17.542357], [7.162473, 0.019972, 0.011272], [1.796867, 1.599619, 0.7802], [3.584463, 3.245703, 1.628682], [3.583291, 0.806091, 2.511375], [1.795642, 2.392871, 3.055524], [1.790199, 7.960849, 4.186185], [5.35631, 2.478692, 12.999108], [3.5673, 4.066663, 12.468196], [3.568505, 1.630725, 11.571535], [5.35801, 3.269943, 10.727348], [1.781552, 0.850951, 9.980081], [3.570769, 2.452687, 9.161279], [5.359986, 4.054424, 8.342476], [1.783528, 1.635432, 7.595209], [3.573033, 3.27465, 6.751022], [3.574239, 0.838712, 5.854361], [1.785228, 2.426683, 5.32345], [5.351339, 4.942494, 14.136372], [7.134296, 6.511488, 15.267033], [5.346647, 8.098268, 15.811182], [5.345475, 5.658656, 16.693875], [7.133071, 7.30474, 17.542357], [1.797273, 4.018956, 0.011272], [3.585267, 5.598603, 0.7802], [5.372863, 7.244687, 1.628682], [5.371691, 4.805075, 2.511375], [3.584042, 6.391855, 3.055524], [3.578599, 3.961865, 4.186185], [7.14471, 6.477676, 12.999108], [5.3557, 8.065647, 12.468196], [5.356905, 5.629709, 11.571535], [7.14641, 7.268927, 10.727348], [3.569952, 4.849935, 9.980081], [5.359169, 6.451672, 9.161279], [7.148386, 8.053408, 8.342476], [3.571928, 5.634416, 7.595209], [5.361433, 7.273634, 6.751022], [5.362639, 4.837696, 5.854361], [3.573628, 6.425667, 5.32345], [7.139739, 0.94351, 14.136372], [1.769096, 2.512504, 15.267033], [7.135047, 4.099284, 15.811182], [7.133875, 1.659672, 16.693875], [1.767871, 3.305756, 17.542357], [3.585673, 0.019972, 0.011272], [5.373667, 1.599619, 0.7802], [7.161263, 3.245703, 1.628682], [7.160091, 0.806091, 2.511375], [5.372442, 2.392871, 3.055524], [5.366999, 7.960849, 4.186185], [1.77951, 2.478692, 12.999108], [7.1441, 4.066663, 12.468196], [7.145305, 1.630725, 11.571535], [1.78121, 3.269943, 10.727348], [5.358352, 0.850951, 9.980081], [7.147569, 2.452687, 9.161279], [1.783186, 4.054424, 8.342476], [5.360328, 1.635432, 7.595209], [7.149833, 3.27465, 6.751022], [7.151039, 0.838712, 5.854361], [5.362028, 2.426683, 5.32345], [1.774539, 4.942494, 14.136372], [3.557496, 6.511488, 15.267033], [1.769847, 8.098268, 15.811182], [1.768675, 5.658656, 16.693875], [3.556271, 7.30474, 17.542357], [5.374073, 4.018956, 0.011272], [7.162067, 5.598603, 0.7802], [1.796063, 7.244687, 1.628682], [1.794891, 4.805075, 2.511375], [7.160842, 6.391855, 3.055524], [7.155399, 3.961865, 4.186185], [3.56791, 6.477676, 12.999108], [1.7789, 8.065647, 12.468196], [1.780105, 5.629709, 11.571535], [3.56961, 7.268927, 10.727348], [7.146752, 4.849935, 9.980081], [1.782369, 6.451672, 9.161279], [3.571586, 8.053408, 8.342476], [7.148728, 5.634416, 7.595209], [1.784633, 7.273634, 6.751022], [1.785839, 4.837696, 5.854361], [7.150428, 6.425667, 5.32345]]}}, {"cell": "Σ5(210) tilt boundary with one Bi", "site": "in place of one Cu, 0.0 Å from site 3, 12 neighbours at 2.74–2.81 Å and the next at 3.56", "energy_from_the_grain_eV": -1.522, "k_mesh": [5, 4, 2], "energy_eV": -589320.6109617016, "stress_GPa": [[-0.1191, -0.0063, -0.0714], [-0.0063, 0.2545, 0.0384], [-0.0714, 0.0384, -2.314]], "total_site_moment_bohr_magnetons": 0.0, "start_made_by": "relaxation in the learned potential PET-OMat", "start_angstrom": {"symbols": ["Cu", "Cu", "Cu", "Cu", "Cu", "Cu", "Cu", "Cu", "Cu", "Cu", "Cu", "Cu", "Cu", "Cu", "Cu", "Cu", "Cu", "Cu", "Cu", "Cu", "Cu", "Cu", "Cu", "Cu", "Cu", "Cu", "Cu", "Cu", "Cu", "Cu", "Cu", "Cu", "Cu", "Cu", "Cu", "Cu", "Cu", "Cu", "Cu", "Cu", "Cu", "Cu", "Cu", "Cu", "Cu", "Cu", "Cu", "Cu", "Cu", "Cu", "Cu", "Cu", "Cu", "Cu", "Cu", "Cu", "Cu", "Cu", "Cu", "Cu", "Cu", "Cu", "Cu", "Cu", "Cu", "Cu", "Cu", "Cu", "Cu", "Cu", "Cu", "Cu", "Cu", "Cu", "Cu", "Cu", "Bi", "Cu", "Cu", "Cu", "Cu", "Cu", "Cu", "Cu", "Cu", "Cu", "Cu", "Cu"], "cell": [[7.1536, 0.0, 0.0], [0.0, 7.997968, 0.0], [1.758593, 0.866447, 18.300013]], "positions": [[3.562643, 0.932175, 14.139395], [5.346588, 2.491883, 15.255243], [3.559334, 4.086125, 15.754734], [3.553476, 1.656452, 16.666976], [5.344745, 3.306257, 17.487575], [7.162507, 0.036667, -0.00896], [1.801933, 1.610322, 0.735872], [3.583672, 3.247355, 1.526255], [3.582532, 0.776413, 2.440451], [1.902154, 2.373824, 3.028892], [1.811062, 7.99112, 4.19081], [5.355109, 2.460344, 13.009053], [3.567073, 4.050066, 12.501317], [3.568817, 1.610079, 11.606759], [5.358101, 3.263148, 10.773095], [1.779796, 0.844317, 10.028399], [3.570635, 2.444417, 9.23376], [5.359587, 4.055549, 8.430845], [1.788376, 1.638035, 7.655932], [3.573016, 3.265, 6.86552], [3.573968, 0.797435, 5.936468], [1.890724, 2.393556, 5.365307], [5.351809, 4.943075, 14.128863], [7.136175, 6.507981, 15.25731], [5.346678, 8.087109, 15.789605], [5.345735, 5.657317, 16.653999], [7.142448, 7.317576, 17.515502], [1.797378, 4.022226, -0.07606], [3.584963, 5.636465, 0.714973], [5.370464, 7.275369, 1.592884], [5.304894, 4.838007, 2.325598], [3.584153, 6.406277, 3.0479], [3.578537, 4.036694, 4.189958], [7.143918, 6.462765, 13.001925], [5.355387, 8.046494, 12.500134], [5.357678, 5.61961, 11.591339], [7.146318, 7.264641, 10.750653], [3.569969, 4.84874, 10.028871], [5.36515, 6.459193, 9.199033], [7.148434, 8.063736, 8.376144], [3.572082, 5.667689, 7.664962], [5.360503, 7.294076, 6.793597], [5.29407, 4.861, 6.043702], [3.573238, 6.429927, 5.334117], [7.140984, 0.932778, 14.139689], [1.769141, 2.495872, 15.250961], [7.134874, 4.086577, 15.754978], [7.137724, 1.656129, 16.667013], [1.768044, 3.301718, 17.486207], [3.585778, 0.034308, -0.038855], [5.368526, 1.610369, 0.735909], [7.161955, 3.211467, 1.508249], [7.16028, 0.857265, 2.493947], [5.264144, 2.372357, 3.028118], [5.346622, 7.990601, 4.191051], [1.780503, 2.459222, 13.00595], [7.144236, 4.049591, 12.503232], [7.144694, 1.611566, 11.608822], [1.780463, 3.263434, 10.771554], [5.360007, 0.844169, 10.028087], [7.147076, 2.439638, 9.234611], [1.783252, 4.056148, 8.430145], [5.355228, 1.637734, 7.655427], [7.149212, 3.229398, 6.885995], [7.151204, 0.875671, 5.886866], [5.257184, 2.393344, 5.364846], [1.774848, 4.942495, 14.127439], [3.555714, 6.507374, 15.258063], [1.770118, 8.089689, 15.794034], [1.768486, 5.654683, 16.657049], [3.547146, 7.31791, 17.515564], [5.374158, 4.021708, -0.075977], [7.162112, 5.613177, 0.74409], [1.798027, 7.274894, 1.592925], [1.861813, 4.838115, 2.328054], [7.160495, 6.493448, 3.023855], [7.154045, 3.98513, 4.189065], [3.56828, 6.460929, 13.003043], [1.778945, 8.0455, 12.499846], [1.779209, 5.619447, 11.591801], [3.569545, 7.262148, 10.754077], [7.146605, 4.847222, 10.026311], [1.776313, 6.45911, 9.199057], [3.571586, 8.063926, 8.399356], [7.14824, 5.645037, 7.638884], [1.785563, 7.294576, 6.793766], [1.852918, 4.86118, 6.043505], [7.151077, 6.510115, 5.356407]]}, "relaxed_by_dft_angstrom": {"symbols": ["Cu", "Cu", "Cu", "Cu", "Cu", "Cu", "Cu", "Cu", "Cu", "Cu", "Cu", "Cu", "Cu", "Cu", "Cu", "Cu", "Cu", "Cu", "Cu", "Cu", "Cu", "Cu", "Cu", "Cu", "Cu", "Cu", "Cu", "Cu", "Cu", "Cu", "Cu", "Cu", "Cu", "Cu", "Cu", "Cu", "Cu", "Cu", "Cu", "Cu", "Cu", "Cu", "Cu", "Cu", "Cu", "Cu", "Cu", "Cu", "Cu", "Cu", "Cu", "Cu", "Cu", "Cu", "Cu", "Cu", "Cu", "Cu", "Cu", "Cu", "Cu", "Cu", "Cu", "Cu", "Cu", "Cu", "Cu", "Cu", "Cu", "Cu", "Cu", "Cu", "Cu", "Cu", "Cu", "Cu", "Bi", "Cu", "Cu", "Cu", "Cu", "Cu", "Cu", "Cu", "Cu", "Cu", "Cu", "Cu"], "cell": [[7.1536, 0.0, 0.0], [0.0, 7.997968, 0.0], [1.758593, 0.866447, 18.300013]], "positions": [[3.562141, 0.920447, 14.139559], [5.346914, 2.487357, 15.253385], [3.559287, 4.082274, 15.763235], [3.553332, 1.656226, 16.662606], [5.345022, 3.305542, 17.487069], [7.161963, 0.039162, -0.013774], [1.80134, 1.614009, 0.734034], [3.583899, 3.251319, 1.528436], [3.582831, 0.780372, 2.43282], [1.902204, 2.37449, 3.029234], [1.803986, 7.998733, 4.190788], [5.354057, 2.45152, 13.011532], [3.566738, 4.041473, 12.492745], [3.569593, 1.606681, 11.606513], [5.357449, 3.259379, 10.774138], [1.779694, 0.844861, 10.030296], [3.57092, 2.447595, 9.232081], [5.360196, 4.059326, 8.43277], [1.789517, 1.644411, 7.657307], [3.573643, 3.272054, 6.859571], [3.574742, 0.8026, 5.939138], [1.888171, 2.394545, 5.365844], [5.352908, 4.928935, 14.126592], [7.137152, 6.502396, 15.254754], [5.347354, 8.083194, 15.804634], [5.345972, 5.657285, 16.649842], [7.143934, 7.314769, 17.516563], [1.796713, 4.023244, -0.079515], [3.585281, 5.640371, 0.713286], [5.371508, 7.278006, 1.59477], [5.304521, 4.842536, 2.317964], [3.583614, 6.408969, 3.049449], [3.578214, 4.03761, 4.192167], [7.143574, 6.454978, 13.002414], [5.355308, 8.038159, 12.485379], [5.357279, 5.614996, 11.593056], [7.145887, 7.261732, 10.749167], [3.56938, 4.848572, 10.03211], [5.365999, 6.460368, 9.198692], [7.148766, 8.067608, 8.377586], [3.571691, 5.673275, 7.667425], [5.360109, 7.29867, 6.791965], [5.297546, 4.867143, 6.053484], [3.573696, 6.430033, 5.333866], [7.140205, 0.921051, 14.139511], [1.767823, 2.492806, 15.246394], [7.134535, 4.082569, 15.7694], [7.137608, 1.654936, 16.664379], [1.767853, 3.300453, 17.482555], [3.585779, 0.037674, -0.039126], [5.368194, 1.614873, 0.734559], [7.161038, 3.214936, 1.50344], [7.159469, 0.861607, 2.469095], [5.263557, 2.374232, 3.029799], [5.353114, 7.998581, 4.191212], [1.781888, 2.449908, 13.006447], [7.144791, 4.040244, 12.492737], [7.144132, 1.609394, 11.612398], [1.781853, 3.259811, 10.771872], [5.360085, 0.845053, 10.028197], [7.147701, 2.441229, 9.237728], [1.783129, 4.058291, 8.431029], [5.354685, 1.644299, 7.656727], [7.149616, 3.233974, 6.892279], [7.151159, 0.879184, 5.911162], [5.261108, 2.395561, 5.365821], [1.772808, 4.929653, 14.128422], [3.554853, 6.503359, 15.255138], [1.769854, 8.08646, 15.806785], [1.768535, 5.654909, 16.655683], [3.545742, 7.315796, 17.51669], [5.374493, 4.023708, -0.076304], [7.161319, 5.616197, 0.745416], [1.797145, 7.278094, 1.594637], [1.8618, 4.842288, 2.316521], [7.160855, 6.50139, 3.026937], [7.15632, 3.990861, 4.188386], [3.568485, 6.451904, 13.003263], [1.778968, 8.036531, 12.488391], [1.779301, 5.615892, 11.595287], [3.569319, 7.25856, 10.751497], [7.147351, 4.847837, 10.029765], [1.775015, 6.459837, 9.199183], [3.571068, 8.068613, 8.398173], [7.148803, 5.649943, 7.641196], [1.78599, 7.29892, 6.791671], [1.85062, 4.86761, 6.054683], [7.150199, 6.517424, 5.357709]]}}, {"cell": "Σ5(210) tilt boundary with one Bi", "site": "in place of one Cu, 0.5 Å from site 2, 15 neighbours at 2.61–3.23 Å and the next at 3.57", "energy_from_the_grain_eV": -1.119, "k_mesh": [5, 4, 2], "energy_eV": -589320.2605674872, "stress_GPa": [[-0.2232, -0.0063, -0.0721], [-0.0063, -0.1411, 0.3437], [-0.0721, 0.3437, -1.6989]], "total_site_moment_bohr_magnetons": 0.0, "start_made_by": "relaxation in the learned potential PET-OMat", "start_angstrom": {"symbols": ["Cu", "Cu", "Cu", "Cu", "Cu", "Cu", "Cu", "Cu", "Cu", "Cu", "Cu", "Cu", "Cu", "Cu", "Cu", "Cu", "Cu", "Cu", "Cu", "Cu", "Cu", "Cu", "Cu", "Cu", "Cu", "Cu", "Cu", "Cu", "Cu", "Cu", "Cu", "Cu", "Cu", "Cu", "Cu", "Cu", "Cu", "Cu", "Cu", "Cu", "Cu", "Cu", "Cu", "Cu", "Cu", "Cu", "Cu", "Cu", "Cu", "Cu", "Cu", "Cu", "Bi", "Cu", "Cu", "Cu", "Cu", "Cu", "Cu", "Cu", "Cu", "Cu", "Cu", "Cu", "Cu", "Cu", "Cu", "Cu", "Cu", "Cu", "Cu", "Cu", "Cu", "Cu", "Cu", "Cu", "Cu", "Cu", "Cu", "Cu", "Cu", "Cu", "Cu", "Cu", "Cu", "Cu", "Cu", "Cu"], "cell": [[7.1536, 0.0, 0.0], [0.0, 7.997968, 0.0], [1.758593, 0.866447, 18.300013]], "positions": [[3.565848, 0.972897, 14.128829], [5.347002, 2.596996, 15.219111], [3.559805, 4.193738, 15.767625], [3.557545, 1.769498, 16.661457], [5.346483, 3.415434, 17.457473], [7.163843, 0.140936, -0.039634], [1.822076, 1.731377, 0.741372], [3.584444, 3.410728, 1.442569], [3.583901, 0.836804, 2.47578], [2.043122, 2.6349, 3.040779], [1.95438, 7.805475, 4.341132], [5.355331, 2.396584, 12.971462], [3.567044, 3.983708, 12.50515], [3.564959, 1.550698, 11.571823], [5.357449, 3.19073, 10.729167], [1.780794, 0.768333, 10.005824], [3.569554, 2.372366, 9.170952], [5.362756, 3.968757, 8.365984], [1.782223, 1.557449, 7.619344], [3.57161, 3.199758, 6.758387], [3.572869, 0.757788, 5.991715], [1.787888, 2.324778, 5.312674], [5.352311, 4.970012, 14.125825], [7.127909, 6.61142, 15.236229], [5.347692, 8.19771, 15.795154], [5.346368, 5.765274, 16.656565], [7.137321, 7.426462, 17.493571], [1.779881, 4.141866, -0.066044], [3.58607, 5.745129, 0.717934], [5.368759, 7.312284, 1.578699], [5.33553, 4.926476, 2.426138], [3.583546, 6.439496, 3.063423], [3.578749, 4.083155, 4.261207], [7.144874, 6.397067, 12.989192], [5.354268, 7.983957, 12.503524], [5.357229, 5.542741, 11.585465], [7.145948, 7.189868, 10.747736], [3.568714, 4.760308, 10.016097], [5.360025, 6.358955, 9.204011], [7.147818, 7.968414, 8.39193], [3.571019, 5.536064, 7.651237], [5.359745, 7.165194, 6.829477], [5.387687, 4.745588, 5.909726], [3.574328, 6.304221, 5.38978], [7.13774, 0.97212, 14.128534], [1.769977, 2.608534, 15.241099], [7.135362, 4.193546, 15.767543], [7.135417, 1.769572, 16.662192], [1.768169, 3.417744, 17.512962], [3.58647, 0.144069, -0.026241], [5.350159, 1.731461, 0.742678], [7.162149, 3.420118, 1.607106], [7.156864, 1.010659, 2.982078], [5.122977, 2.638932, 3.04165], [5.200592, 7.808889, 4.344721], [1.778612, 2.399324, 12.987723], [7.143097, 3.984437, 12.503328], [7.147525, 1.549126, 11.574945], [1.780724, 3.18926, 10.736068], [5.358083, 0.769127, 10.008024], [7.147845, 2.369587, 9.177461], [1.77931, 3.967861, 8.368193], [5.360609, 1.557795, 7.62103], [7.149788, 3.180758, 6.764129], [7.149119, 0.736347, 5.968148], [5.357277, 2.32506, 5.314808], [1.775047, 4.96716, 14.12476], [3.565474, 6.611942, 15.235882], [1.770544, 8.19555, 15.777027], [1.769494, 5.76414, 16.633627], [3.553853, 7.426462, 17.49322], [5.393193, 4.142233, -0.064528], [7.163144, 5.723745, 0.714799], [1.801721, 7.312855, 1.578422], [1.834151, 4.92422, 2.425088], [7.163777, 6.320755, 3.058682], [7.154263, 4.00169, 4.183847], [3.565979, 6.394639, 12.989171], [1.779317, 7.98615, 12.505123], [1.778376, 5.543594, 11.58493], [3.568807, 7.188494, 10.749742], [7.146945, 4.762122, 10.010348], [1.78023, 6.359177, 9.203259], [3.571084, 7.965839, 8.400999], [7.148761, 5.545152, 7.633854], [1.7846, 7.164766, 6.828049], [1.759776, 4.746028, 5.908517], [7.149081, 6.351235, 5.3529]]}, "relaxed_by_dft_angstrom": {"symbols": ["Cu", "Cu", "Cu", "Cu", "Cu", "Cu", "Cu", "Cu", "Cu", "Cu", "Cu", "Cu", "Cu", "Cu", "Cu", "Cu", "Cu", "Cu", "Cu", "Cu", "Cu", "Cu", "Cu", "Cu", "Cu", "Cu", "Cu", "Cu", "Cu", "Cu", "Cu", "Cu", "Cu", "Cu", "Cu", "Cu", "Cu", "Cu", "Cu", "Cu", "Cu", "Cu", "Cu", "Cu", "Cu", "Cu", "Cu", "Cu", "Cu", "Cu", "Cu", "Cu", "Bi", "Cu", "Cu", "Cu", "Cu", "Cu", "Cu", "Cu", "Cu", "Cu", "Cu", "Cu", "Cu", "Cu", "Cu", "Cu", "Cu", "Cu", "Cu", "Cu", "Cu", "Cu", "Cu", "Cu", "Cu", "Cu", "Cu", "Cu", "Cu", "Cu", "Cu", "Cu", "Cu", "Cu", "Cu", "Cu"], "cell": [[7.1536, 0.0, 0.0], [0.0, 7.997968, 0.0], [1.758593, 0.866447, 18.300013]], "positions": [[3.566808, 0.961488, 14.128609], [5.347442, 2.589711, 15.219523], [3.558719, 4.18791, 15.782764], [3.556193, 1.767968, 16.659024], [5.347209, 3.415271, 17.458553], [7.162925, 0.14399, -0.044713], [1.820118, 1.734499, 0.737632], [3.583979, 3.413052, 1.438546], [3.584166, 0.833377, 2.446891], [2.061951, 2.635867, 3.04675], [1.963702, 7.816845, 4.345365], [5.355745, 2.396038, 12.974762], [3.566189, 3.979352, 12.489835], [3.564595, 1.547899, 11.573975], [5.356873, 3.185671, 10.727665], [1.780515, 0.76628, 10.006962], [3.568845, 2.371562, 9.170236], [5.364083, 3.969675, 8.365713], [1.780236, 1.559736, 7.619538], [3.571889, 3.206889, 6.759159], [3.573148, 0.768575, 5.997063], [1.78789, 2.33283, 5.317379], [5.352393, 4.956669, 14.126742], [7.12533, 6.601362, 15.23506], [5.348, 8.192134, 15.80575], [5.346347, 5.764863, 16.658117], [7.14011, 7.424658, 17.491769], [1.776092, 4.146494, -0.06298], [3.584754, 5.748412, 0.718482], [5.371147, 7.311085, 1.574062], [5.337394, 4.928081, 2.419097], [3.582605, 6.442394, 3.062701], [3.578051, 4.091541, 4.268064], [7.143708, 6.397256, 12.991148], [5.354759, 7.9828, 12.490057], [5.356989, 5.54027, 11.586547], [7.146496, 7.186546, 10.745841], [3.568628, 4.760163, 10.015064], [5.359542, 6.360465, 9.202905], [7.147718, 7.969513, 8.387669], [3.570783, 5.54277, 7.651714], [5.36121, 7.169855, 6.824924], [5.390239, 4.751419, 5.918425], [3.574848, 6.306335, 5.388462], [7.136737, 0.960256, 14.128738], [1.769192, 2.601576, 15.239319], [7.136904, 4.187798, 15.782819], [7.136299, 1.76723, 16.660258], [1.768291, 3.415971, 17.513879], [3.586616, 0.147418, -0.028641], [5.351167, 1.734803, 0.739139], [7.161694, 3.423201, 1.609247], [7.157054, 1.02256, 2.983764], [5.104125, 2.640072, 3.0472], [5.191324, 7.818982, 4.347767], [1.778947, 2.397188, 12.989914], [7.144671, 3.981389, 12.487149], [7.148223, 1.547243, 11.578142], [1.781295, 3.185785, 10.734926], [5.358485, 0.767926, 10.00831], [7.148559, 2.369123, 9.17845], [1.777763, 3.968881, 8.367106], [5.362869, 1.560761, 7.621203], [7.149906, 3.182216, 6.764812], [7.150111, 0.737234, 5.963611], [5.35814, 2.333453, 5.318865], [1.77459, 4.957452, 14.127785], [3.567756, 6.60377, 15.235732], [1.770107, 8.188395, 15.78229], [1.769235, 5.764575, 16.631927], [3.550548, 7.426011, 17.492058], [5.396253, 4.146749, -0.061489], [7.162476, 5.728315, 0.718925], [1.79802, 7.311879, 1.574193], [1.830174, 4.926049, 2.418355], [7.162186, 6.319765, 3.06583], [7.154478, 3.999057, 4.187376], [3.567952, 6.393263, 12.992404], [1.779336, 7.982526, 12.495634], [1.779018, 5.541325, 11.589523], [3.569049, 7.185803, 10.74914], [7.14706, 4.761613, 10.009934], [1.781466, 6.35988, 9.203285], [3.571637, 7.968371, 8.398631], [7.149406, 5.550242, 7.637569], [1.784578, 7.169652, 6.824185], [1.758162, 4.751479, 5.917541], [7.149975, 6.346863, 5.354094]]}}, {"cell": "Σ5(210) tilt boundary with one Bi", "site": "in place of one Cu, 0.3 Å from site 1, with like sites only 2.27 Å apart, 10 neighbours at 2.43–2.93 Å and the next at 3.38", "energy_from_the_grain_eV": -1.039, "k_mesh": [5, 4, 2], "energy_eV": -589320.1322117628, "stress_GPa": [[-0.4178, -0.0186, -0.073], [-0.0186, -0.2063, -0.1317], [-0.073, -0.1317, -2.2717]], "total_site_moment_bohr_magnetons": 0.0, "start_made_by": "relaxation in the learned potential PET-OMat", "start_angstrom": {"symbols": ["Cu", "Cu", "Cu", "Cu", "Cu", "Cu", "Cu", "Cu", "Cu", "Cu", "Cu", "Cu", "Cu", "Cu", "Cu", "Cu", "Cu", "Cu", "Cu", "Cu", "Cu", "Cu", "Cu", "Bi", "Cu", "Cu", "Cu", "Cu", "Cu", "Cu", "Cu", "Cu", "Cu", "Cu", "Cu", "Cu", "Cu", "Cu", "Cu", "Cu", "Cu", "Cu", "Cu", "Cu", "Cu", "Cu", "Cu", "Cu", "Cu", "Cu", "Cu", "Cu", "Cu", "Cu", "Cu", "Cu", "Cu", "Cu", "Cu", "Cu", "Cu", "Cu", "Cu", "Cu", "Cu", "Cu", "Cu", "Cu", "Cu", "Cu", "Cu", "Cu", "Cu", "Cu", "Cu", "Cu", "Cu", "Cu", "Cu", "Cu", "Cu", "Cu", "Cu", "Cu", "Cu", "Cu", "Cu", "Cu"], "cell": [[7.1536, 0.0, 0.0], [0.0, 7.997968, 0.0], [1.758593, 0.866447, 18.300013]], "positions": [[3.564997, 0.88043, 14.116129], [5.260902, 2.631207, 15.275788], [3.558091, 4.230578, 15.917969], [3.555981, 1.84313, 16.832225], [5.361217, 3.411319, 17.586357], [7.162566, 0.141493, 0.11149], [1.795333, 1.715242, 0.859127], [3.587061, 3.350515, 1.668836], [3.578654, 0.920645, 2.604841], [1.794173, 2.516676, 3.088899], [1.792798, 7.970044, 4.217729], [5.254329, 2.371879, 12.981963], [3.567896, 3.975568, 12.341628], [3.568604, 1.480138, 11.520778], [5.359353, 3.146115, 10.69812], [1.77949, 0.750321, 9.947397], [3.571555, 2.349675, 9.137526], [5.374098, 3.96565, 8.328519], [1.784133, 1.559914, 7.584887], [3.574596, 3.206949, 6.753956], [3.57562, 0.781141, 5.859932], [1.791012, 2.368842, 5.335348], [5.220748, 4.822713, 14.044404], [7.130859, 6.786088, 15.048669], [5.202655, 8.299186, 15.976711], [5.324064, 5.752501, 16.766474], [7.132925, 7.437731, 17.652288], [1.796045, 4.114904, 0.082812], [3.583525, 5.696491, 0.832742], [5.374268, 7.360773, 1.696814], [5.370812, 4.912832, 2.578835], [3.580993, 6.498593, 3.074928], [3.58167, 3.979217, 4.213624], [7.146682, 6.162369, 12.701347], [5.408409, 7.953582, 12.440652], [5.284323, 5.511294, 11.467061], [7.147284, 7.194627, 10.619511], [3.570495, 4.730613, 9.889056], [5.355787, 6.363738, 9.109359], [7.148887, 7.980103, 8.289058], [3.572204, 5.555144, 7.565219], [5.359268, 7.209529, 6.733372], [5.364119, 4.777949, 5.86695], [3.574172, 6.365305, 5.322205], [7.141433, 1.389174, 14.164976], [1.854646, 2.635519, 15.275783], [7.134075, 4.130289, 15.813635], [7.133373, 1.789283, 16.735724], [1.750087, 3.411982, 17.586321], [3.583472, 0.140763, 0.114451], [5.373248, 1.70086, 0.829844], [7.156557, 3.350112, 1.668859], [7.162699, 0.919311, 2.60851], [5.371331, 2.503625, 3.075988], [5.364701, 7.969485, 4.216506], [1.880814, 2.372148, 12.982677], [7.144318, 3.817057, 12.49217], [7.146079, 1.520666, 11.558819], [1.78073, 3.145995, 10.697561], [5.361829, 0.75108, 9.94629], [7.147802, 2.357668, 9.145482], [1.769988, 3.965446, 8.326988], [5.360808, 1.560884, 7.581569], [7.149054, 3.203002, 6.742083], [7.150621, 0.784984, 5.84468], [5.357034, 2.370131, 5.327342], [1.908074, 4.827239, 14.041998], [3.556659, 6.589541, 15.268074], [1.910376, 8.300538, 15.969164], [1.787515, 5.753049, 16.765459], [3.553658, 7.399009, 17.616145], [5.373641, 4.119785, 0.064376], [7.161523, 5.697201, 0.836334], [1.792541, 7.355774, 1.685266], [1.794056, 4.913824, 2.577043], [7.16149, 6.495973, 3.085073], [7.152788, 3.97732, 4.212945], [3.569092, 6.421802, 12.97141], [1.728556, 7.953278, 12.44435], [1.854604, 5.511936, 11.466254], [3.570584, 7.16576, 10.677967], [7.147495, 4.750056, 9.992798], [1.787085, 6.363946, 9.108682], [3.572474, 7.971436, 8.315848], [7.149413, 5.553541, 7.592239], [1.787634, 7.210005, 6.732875], [1.785067, 4.77724, 5.863758], [7.150556, 6.363184, 5.335842]]}, "relaxed_by_dft_angstrom": {"symbols": ["Cu", "Cu", "Cu", "Cu", "Cu", "Cu", "Cu", "Cu", "Cu", "Cu", "Cu", "Cu", "Cu", "Cu", "Cu", "Cu", "Cu", "Cu", "Cu", "Cu", "Cu", "Cu", "Cu", "Bi", "Cu", "Cu", "Cu", "Cu", "Cu", "Cu", "Cu", "Cu", "Cu", "Cu", "Cu", "Cu", "Cu", "Cu", "Cu", "Cu", "Cu", "Cu", "Cu", "Cu", "Cu", "Cu", "Cu", "Cu", "Cu", "Cu", "Cu", "Cu", "Cu", "Cu", "Cu", "Cu", "Cu", "Cu", "Cu", "Cu", "Cu", "Cu", "Cu", "Cu", "Cu", "Cu", "Cu", "Cu", "Cu", "Cu", "Cu", "Cu", "Cu", "Cu", "Cu", "Cu", "Cu", "Cu", "Cu", "Cu", "Cu", "Cu", "Cu", "Cu", "Cu", "Cu", "Cu", "Cu"], "cell": [[7.1536, 0.0, 0.0], [0.0, 7.997968, 0.0], [1.758593, 0.866447, 18.300013]], "positions": [[3.565585, 0.884238, 14.121127], [5.27077, 2.617969, 15.278277], [3.559144, 4.218665, 15.923922], [3.555844, 1.835724, 16.828086], [5.358975, 3.404296, 17.587134], [7.16179, 0.137833, 0.117629], [1.795065, 1.712209, 0.858149], [3.589648, 3.351468, 1.668249], [3.57881, 0.926033, 2.595411], [1.793553, 2.522958, 3.087011], [1.792146, 7.980053, 4.219649], [5.265914, 2.376485, 12.986541], [3.5675, 3.973913, 12.341888], [3.568977, 1.488453, 11.526071], [5.3566, 3.14359, 10.697984], [1.779301, 0.749437, 9.943016], [3.571407, 2.349028, 9.136411], [5.376331, 3.964941, 8.325948], [1.782987, 1.56472, 7.582817], [3.573661, 3.210725, 6.751867], [3.575173, 0.787526, 5.86809], [1.792447, 2.375846, 5.329897], [5.212327, 4.809754, 14.050067], [7.130721, 6.759965, 15.054891], [5.203788, 8.285816, 15.994027], [5.319603, 5.749584, 16.774675], [7.133537, 7.435147, 17.65728], [1.795053, 4.109232, 0.083933], [3.58428, 5.698637, 0.837154], [5.373711, 7.362085, 1.701903], [5.371349, 4.917171, 2.56171], [3.580634, 6.500122, 3.081852], [3.583406, 3.992402, 4.212838], [7.147258, 6.180213, 12.690527], [5.395357, 7.957249, 12.414249], [5.284531, 5.509357, 11.465554], [7.14683, 7.193725, 10.607547], [3.571403, 4.726885, 9.886131], [5.353276, 6.364998, 9.106537], [7.148124, 7.979101, 8.28083], [3.572064, 5.558397, 7.566531], [5.358336, 7.213885, 6.729067], [5.364492, 4.785502, 5.877987], [3.574516, 6.372527, 5.323755], [7.141786, 1.363272, 14.165538], [1.844919, 2.623656, 15.27824], [7.133059, 4.118764, 15.846423], [7.134109, 1.780439, 16.738302], [1.752154, 3.404755, 17.58723], [3.584227, 0.137925, 0.120594], [5.373004, 1.703083, 0.830761], [7.153381, 3.351282, 1.667649], [7.162023, 0.925763, 2.596528], [5.371212, 2.508594, 3.079336], [5.364866, 7.98253, 4.216561], [1.870008, 2.376052, 12.987498], [7.144771, 3.83182, 12.460658], [7.146049, 1.520245, 11.55897], [1.783797, 3.142598, 10.697738], [5.361741, 0.750466, 9.944231], [7.148149, 2.357601, 9.146305], [1.768309, 3.964897, 8.324933], [5.361834, 1.566098, 7.582018], [7.150169, 3.205827, 6.736271], [7.150289, 0.791116, 5.852399], [5.355234, 2.377035, 5.326293], [1.916067, 4.814882, 14.048205], [3.557648, 6.582404, 15.270166], [1.910257, 8.287836, 15.984625], [1.792567, 5.749006, 16.770359], [3.552989, 7.39326, 17.624062], [5.374133, 4.119522, 0.06322], [7.160397, 5.699002, 0.838654], [1.792642, 7.35711, 1.693003], [1.792443, 4.917826, 2.562366], [7.161494, 6.499679, 3.089775], [7.1502, 3.990006, 4.211666], [3.568976, 6.418391, 12.973368], [1.743135, 7.957531, 12.413684], [1.854729, 5.509647, 11.463527], [3.571488, 7.164222, 10.679484], [7.14721, 4.748637, 9.989436], [1.789735, 6.365645, 9.106623], [3.572529, 7.97316, 8.312182], [7.149636, 5.557212, 7.593483], [1.788204, 7.213721, 6.728737], [1.784773, 4.784528, 5.870234], [7.149665, 6.368744, 5.336135]]}}, {"cell": "clean Σ9(221) tilt boundary", "dft_version": "0.2.0", "k_mesh": [4, 4, 2], "energy_eV": -636592.3994712739, "stress_GPa": [[0.9708, -0.0, -0.0], [-0.0, -0.3315, -0.0619], [-0.0, -0.0619, -0.0917]], "total_site_moment_bohr_magnetons": 0.0, "start_made_by": "relaxation in the learned potential PET-OMat", "start_angstrom": {"symbols": ["Cu", "Cu", "Cu", "Cu", "Cu", "Cu", "Cu", "Cu", "Cu", "Cu", "Cu", "Cu", "Cu", "Cu", "Cu", "Cu", "Cu", "Cu", "Cu", "Cu", "Cu", "Cu", "Cu", "Cu", "Cu", "Cu", "Cu", "Cu", "Cu", "Cu", "Cu", "Cu", "Cu", "Cu", "Cu", "Cu", "Cu", "Cu", "Cu", "Cu", "Cu", "Cu", "Cu", "Cu", "Cu", "Cu", "Cu", "Cu", "Cu", "Cu", "Cu", "Cu", "Cu", "Cu", "Cu", "Cu", "Cu", "Cu", "Cu", "Cu", "Cu", "Cu", "Cu", "Cu", "Cu", "Cu", "Cu", "Cu", "Cu", "Cu", "Cu", "Cu", "Cu", "Cu", "Cu", "Cu", "Cu", "Cu", "Cu", "Cu", "Cu", "Cu", "Cu", "Cu", "Cu", "Cu", "Cu", "Cu", "Cu", "Cu", "Cu", "Cu", "Cu", "Cu", "Cu", "Cu"], "cell": [[7.587539, -0.0, -0.0], [-0.0, 7.587539, -0.0], [-0.0, 2.402721, 19.598203]], "positions": [[5.68812, 9.375625, 15.15162], [6.95271, 3.921961, 15.783178], [5.68812, 6.052104, 16.300645], [6.95271, 8.132839, 16.919518], [5.68812, 2.650113, 17.546011], [6.95271, 4.77967, 18.116128], [5.68812, 6.873918, 18.711357], [6.95271, 8.972831, 19.317715], [0.629761, 1.107482, 0.306869], [1.894351, 3.206395, 0.913228], [0.629761, 5.300643, 1.508456], [1.894351, 7.430201, 2.078573], [0.629761, 1.947474, 2.705067], [1.894351, 4.02821, 3.323939], [0.629761, 6.158352, 3.841406], [1.894351, 0.704688, 4.472964], [6.95271, 7.332763, 14.467547], [6.95271, 3.095107, 13.490438], [5.68812, 5.159107, 13.942937], [0.629761, 6.926762, 12.363475], [6.95271, 8.973816, 11.868933], [0.629761, 3.618457, 11.425226], [6.95271, 5.651525, 10.679329], [0.629761, 7.741264, 10.023437], [6.95271, 2.33905, 9.601147], [0.629761, 4.428788, 8.945255], [6.95271, 6.461857, 8.199358], [0.629761, 1.106497, 7.755652], [6.95271, 3.153552, 7.26111], [1.894351, 4.921206, 5.681647], [0.629761, 6.985206, 6.134146], [0.629761, 2.74755, 5.157038], [0.629761, 9.375625, 15.15162], [1.894351, 3.921961, 15.783178], [0.629761, 6.052104, 16.300645], [1.894351, 8.132839, 16.919518], [0.629761, 2.650113, 17.546011], [1.894351, 4.77967, 18.116128], [0.629761, 6.873918, 18.711357], [1.894351, 8.972831, 19.317715], [3.15894, 1.107482, 0.306869], [4.42353, 3.206395, 0.913228], [3.15894, 5.300643, 1.508456], [4.42353, 7.430201, 2.078573], [3.15894, 1.947474, 2.705067], [4.42353, 4.02821, 3.323939], [3.15894, 6.158352, 3.841406], [4.42353, 0.704688, 4.472964], [1.894351, 7.332763, 14.467547], [1.894351, 3.095107, 13.490438], [0.629761, 5.159107, 13.942937], [3.15894, 6.926762, 12.363475], [1.894351, 8.973816, 11.868933], [3.15894, 3.618457, 11.425226], [1.894351, 5.651525, 10.679329], [3.15894, 7.741264, 10.023437], [1.894351, 2.33905, 9.601147], [3.15894, 4.428788, 8.945255], [1.894351, 6.461857, 8.199358], [3.15894, 1.106497, 7.755652], [1.894351, 3.153552, 7.26111], [4.42353, 4.921206, 5.681647], [3.15894, 6.985206, 6.134146], [3.15894, 2.74755, 5.157038], [3.15894, 9.375625, 15.15162], [4.42353, 3.921961, 15.783178], [3.15894, 6.052104, 16.300645], [4.42353, 8.132839, 16.919518], [3.15894, 2.650113, 17.546011], [4.42353, 4.77967, 18.116128], [3.15894, 6.873918, 18.711357], [4.42353, 8.972831, 19.317715], [5.68812, 1.107482, 0.306869], [6.95271, 3.206395, 0.913228], [5.68812, 5.300643, 1.508456], [6.95271, 7.430201, 2.078573], [5.68812, 1.947474, 2.705067], [6.95271, 4.02821, 3.323939], [5.68812, 6.158352, 3.841406], [6.95271, 0.704688, 4.472964], [4.42353, 7.332763, 14.467547], [4.42353, 3.095107, 13.490438], [3.15894, 5.159107, 13.942937], [5.68812, 6.926762, 12.363475], [4.42353, 8.973816, 11.868933], [5.68812, 3.618457, 11.425226], [4.42353, 5.651525, 10.679329], [5.68812, 7.741264, 10.023437], [4.42353, 2.33905, 9.601147], [5.68812, 4.428788, 8.945255], [4.42353, 6.461857, 8.199358], [5.68812, 1.106497, 7.755652], [4.42353, 3.153552, 7.26111], [6.95271, 4.921206, 5.681647], [5.68812, 6.985206, 6.134146], [5.68812, 2.74755, 5.157038]]}, "relaxed_by_dft_angstrom": {"symbols": ["Cu", "Cu", "Cu", "Cu", "Cu", "Cu", "Cu", "Cu", "Cu", "Cu", "Cu", "Cu", "Cu", "Cu", "Cu", "Cu", "Cu", "Cu", "Cu", "Cu", "Cu", "Cu", "Cu", "Cu", "Cu", "Cu", "Cu", "Cu", "Cu", "Cu", "Cu", "Cu", "Cu", "Cu", "Cu", "Cu", "Cu", "Cu", "Cu", "Cu", "Cu", "Cu", "Cu", "Cu", "Cu", "Cu", "Cu", "Cu", "Cu", "Cu", "Cu", "Cu", "Cu", "Cu", "Cu", "Cu", "Cu", "Cu", "Cu", "Cu", "Cu", "Cu", "Cu", "Cu", "Cu", "Cu", "Cu", "Cu", "Cu", "Cu", "Cu", "Cu", "Cu", "Cu", "Cu", "Cu", "Cu", "Cu", "Cu", "Cu", "Cu", "Cu", "Cu", "Cu", "Cu", "Cu", "Cu", "Cu", "Cu", "Cu", "Cu", "Cu", "Cu", "Cu", "Cu", "Cu"], "cell": [[7.587539, 0.0, 0.0], [0.0, 7.587539, 0.0], [0.0, 2.402721, 19.598203]], "positions": [[5.68812, 9.375625, 15.15162], [6.95271, 3.921961, 15.783178], [5.68812, 6.052104, 16.300645], [6.95271, 8.132839, 16.919518], [5.68812, 2.650113, 17.546011], [6.95271, 4.77967, 18.116128], [5.68812, 6.873918, 18.711357], [6.95271, 8.972831, 19.317715], [0.629761, 1.107482, 0.306869], [1.894351, 3.206395, 0.913228], [0.629761, 5.300643, 1.508456], [1.894351, 7.430201, 2.078573], [0.629761, 1.947474, 2.705067], [1.894351, 4.02821, 3.323939], [0.629761, 6.158352, 3.841406], [1.894351, 0.704688, 4.472964], [6.95271, 7.332763, 14.467547], [6.95271, 3.095107, 13.490438], [5.68812, 5.159107, 13.942937], [0.629761, 6.926762, 12.363475], [6.95271, 8.973816, 11.868933], [0.629761, 3.618457, 11.425226], [6.95271, 5.651525, 10.679329], [0.629761, 7.741264, 10.023437], [6.95271, 2.33905, 9.601147], [0.629761, 4.428788, 8.945255], [6.95271, 6.461857, 8.199358], [0.629761, 1.106497, 7.755652], [6.95271, 3.153552, 7.26111], [1.894351, 4.921206, 5.681647], [0.629761, 6.985206, 6.134146], [0.629761, 2.74755, 5.157038], [0.629761, 9.375625, 15.15162], [1.894351, 3.921961, 15.783178], [0.629761, 6.052104, 16.300645], [1.894351, 8.132839, 16.919518], [0.629761, 2.650113, 17.546011], [1.894351, 4.77967, 18.116128], [0.629761, 6.873918, 18.711357], [1.894351, 8.972831, 19.317715], [3.15894, 1.107482, 0.306869], [4.42353, 3.206395, 0.913228], [3.15894, 5.300643, 1.508456], [4.42353, 7.430201, 2.078573], [3.15894, 1.947474, 2.705067], [4.42353, 4.02821, 3.323939], [3.15894, 6.158352, 3.841406], [4.42353, 0.704688, 4.472964], [1.894351, 7.332763, 14.467547], [1.894351, 3.095107, 13.490438], [0.629761, 5.159107, 13.942937], [3.15894, 6.926762, 12.363475], [1.894351, 8.973816, 11.868933], [3.15894, 3.618457, 11.425226], [1.894351, 5.651525, 10.679329], [3.15894, 7.741264, 10.023437], [1.894351, 2.33905, 9.601147], [3.15894, 4.428788, 8.945255], [1.894351, 6.461857, 8.199358], [3.15894, 1.106497, 7.755652], [1.894351, 3.153552, 7.26111], [4.42353, 4.921206, 5.681647], [3.15894, 6.985206, 6.134146], [3.15894, 2.74755, 5.157038], [3.15894, 9.375625, 15.15162], [4.42353, 3.921961, 15.783178], [3.15894, 6.052104, 16.300645], [4.42353, 8.132839, 16.919518], [3.15894, 2.650113, 17.546011], [4.42353, 4.77967, 18.116128], [3.15894, 6.873918, 18.711357], [4.42353, 8.972831, 19.317715], [5.68812, 1.107482, 0.306869], [6.95271, 3.206395, 0.913228], [5.68812, 5.300643, 1.508456], [6.95271, 7.430201, 2.078573], [5.68812, 1.947474, 2.705067], [6.95271, 4.02821, 3.323939], [5.68812, 6.158352, 3.841406], [6.95271, 0.704688, 4.472964], [4.42353, 7.332763, 14.467547], [4.42353, 3.095107, 13.490438], [3.15894, 5.159107, 13.942937], [5.68812, 6.926762, 12.363475], [4.42353, 8.973816, 11.868933], [5.68812, 3.618457, 11.425226], [4.42353, 5.651525, 10.679329], [5.68812, 7.741264, 10.023437], [4.42353, 2.33905, 9.601147], [5.68812, 4.428788, 8.945255], [4.42353, 6.461857, 8.199358], [5.68812, 1.106497, 7.755652], [4.42353, 3.153552, 7.26111], [6.95271, 4.921206, 5.681647], [5.68812, 6.985206, 6.134146], [5.68812, 2.74755, 5.157038]]}}, {"cell": "Σ9(221) tilt boundary with one Bi", "site": "in place of one Cu, 0.4 Å from site 3, with like sites only 2.53 Å apart, 11 neighbours at 2.50–2.89 Å and the next at 3.28", "energy_from_the_grain_eV": -0.684, "k_mesh": [4, 4, 2], "energy_eV": -642370.9886932728, "stress_GPa": [[-0.9039, -0.0, -0.0], [-0.0, -2.1364, 0.0717], [-0.0, 0.0717, -2.3311]], "total_site_moment_bohr_magnetons": 0.0, "start_made_by": "relaxation in the learned potential PET-OMat", "start_angstrom": {"symbols": ["Cu", "Cu", "Cu", "Cu", "Cu", "Cu", "Cu", "Cu", "Cu", "Cu", "Cu", "Cu", "Cu", "Cu", "Cu", "Cu", "Cu", "Cu", "Cu", "Cu", "Cu", "Cu", "Cu", "Cu", "Cu", "Cu", "Cu", "Cu", "Cu", "Cu", "Cu", "Cu", "Cu", "Cu", "Cu", "Cu", "Cu", "Cu", "Cu", "Cu", "Cu", "Cu", "Cu", "Cu", "Cu", "Cu", "Cu", "Cu", "Cu", "Cu", "Cu", "Cu", "Cu", "Cu", "Cu", "Cu", "Cu", "Cu", "Cu", "Cu", "Cu", "Cu", "Cu", "Cu", "Cu", "Cu", "Cu", "Cu", "Cu", "Cu", "Cu", "Cu", "Cu", "Cu", "Cu", "Cu", "Cu", "Cu", "Cu", "Cu", "Cu", "Cu", "Cu", "Cu", "Bi", "Cu", "Cu", "Cu", "Cu", "Cu", "Cu", "Cu", "Cu", "Cu", "Cu", "Cu"], "cell": [[7.587539, 0.0, 0.0], [0.0, 7.587539, 0.0], [0.0, 2.402721, 19.598203]], "positions": [[5.679049, 9.416157, 15.185392], [6.967802, 3.912618, 15.849597], [5.700813, 6.101704, 16.403367], [6.955104, 8.171567, 16.922381], [5.692842, 2.673848, 17.602141], [6.958624, 4.809315, 18.152316], [5.691572, 6.923571, 18.750998], [6.955177, 9.00292, 19.344395], [0.630705, 1.137578, 0.330749], [1.892833, 3.251312, 0.919492], [0.630705, 5.339754, 1.516031], [1.894053, 7.461406, 2.099629], [0.630705, 1.992818, 2.69066], [1.894706, 4.085506, 3.318804], [0.630705, 6.183171, 3.858053], [1.894788, 0.755559, 4.456786], [6.961365, 7.383875, 14.398356], [6.958266, 3.114722, 13.496505], [5.742594, 5.192466, 14.168985], [0.630705, 6.731799, 12.272747], [7.040976, 8.882164, 11.911231], [0.630705, 3.607221, 11.418818], [6.986981, 5.565396, 10.458324], [0.630705, 7.707291, 10.009486], [6.950897, 2.341927, 9.624308], [0.630705, 4.352324, 8.738916], [6.956442, 6.436381, 8.122765], [0.630705, 1.063413, 7.809055], [6.950449, 3.015141, 7.164227], [1.89558, 4.94935, 5.749635], [0.630705, 7.044016, 6.099425], [0.630705, 2.811166, 5.0806], [0.630705, 9.396661, 15.159268], [1.881147, 3.912618, 15.849597], [0.630705, 6.090056, 16.310052], [1.893844, 8.171567, 16.922381], [0.630705, 2.662887, 17.589669], [1.890325, 4.809315, 18.152316], [0.630705, 6.914405, 18.711504], [1.893771, 9.00292, 19.344395], [3.156996, 1.141, 0.342245], [4.424474, 3.255636, 0.939511], [3.159101, 5.345157, 1.529647], [4.424474, 7.464847, 2.106514], [3.158833, 1.99429, 2.696913], [4.424474, 4.088654, 3.327577], [3.158929, 6.186207, 3.864506], [4.424474, 0.756153, 4.461732], [1.887583, 7.383875, 14.398356], [1.890683, 3.114722, 13.496505], [0.630705, 5.164572, 14.018611], [3.083366, 6.529056, 12.288882], [1.807972, 8.882164, 11.911231], [3.134561, 3.733584, 11.440553], [1.861968, 5.565396, 10.458324], [3.127728, 7.67814, 10.013419], [1.898051, 2.341927, 9.624308], [3.156659, 4.362983, 8.760876], [1.892507, 6.436381, 8.122765], [3.161398, 1.061992, 7.820008], [1.8985, 3.015141, 7.164227], [4.424474, 4.954086, 5.753695], [3.158696, 7.047493, 6.104932], [3.160361, 2.811582, 5.082276], [3.169899, 9.416157, 15.185392], [4.424474, 3.95692, 15.914443], [3.148136, 6.101704, 16.403367], [4.424474, 8.179327, 16.959779], [3.156106, 2.673848, 17.602141], [4.424474, 4.819531, 18.193048], [3.157376, 6.923571, 18.750998], [4.424474, 9.011361, 19.356393], [5.691952, 1.141, 0.342245], [6.956116, 3.251312, 0.919492], [5.689848, 5.345157, 1.529647], [6.954896, 7.461406, 2.099629], [5.690116, 1.99429, 2.696913], [6.954242, 4.085506, 3.318804], [5.69002, 6.186207, 3.864506], [6.954161, 0.755559, 4.456786], [4.424474, 7.279517, 14.549357], [4.424474, 3.343543, 13.588994], [3.106354, 5.192466, 14.168985], [5.765582, 6.529056, 12.288882], [4.424474, 8.837694, 12.224418], [5.714387, 3.733584, 11.440553], [4.424474, 5.580255, 10.463642], [5.721221, 7.67814, 10.013419], [4.424474, 2.358569, 9.610091], [5.69229, 4.362983, 8.760876], [4.424474, 6.443031, 8.130283], [5.68755, 1.061992, 7.820008], [4.424474, 3.02403, 7.167912], [6.953368, 4.94935, 5.749635], [5.690252, 7.047493, 6.104932], [5.688587, 2.811582, 5.082276]]}, "relaxed_by_dft_angstrom": {"symbols": ["Cu", "Cu", "Cu", "Cu", "Cu", "Cu", "Cu", "Cu", "Cu", "Cu", "Cu", "Cu", "Cu", "Cu", "Cu", "Cu", "Cu", "Cu", "Cu", "Cu", "Cu", "Cu", "Cu", "Cu", "Cu", "Cu", "Cu", "Cu", "Cu", "Cu", "Cu", "Cu", "Cu", "Cu", "Cu", "Cu", "Cu", "Cu", "Cu", "Cu", "Cu", "Cu", "Cu", "Cu", "Cu", "Cu", "Cu", "Cu", "Cu", "Cu", "Cu", "Cu", "Cu", "Cu", "Cu", "Cu", "Cu", "Cu", "Cu", "Cu", "Cu", "Cu", "Cu", "Cu", "Cu", "Cu", "Cu", "Cu", "Cu", "Cu", "Cu", "Cu", "Cu", "Cu", "Cu", "Cu", "Cu", "Cu", "Cu", "Cu", "Cu", "Cu", "Cu", "Cu", "Bi", "Cu", "Cu", "Cu", "Cu", "Cu", "Cu", "Cu", "Cu", "Cu", "Cu", "Cu"], "cell": [[7.587539, 0.0, 0.0], [0.0, 7.587539, 0.0], [0.0, 2.402721, 19.598203]], "positions": [[5.682007, 9.426296, 15.179978], [6.967419, 3.915258, 15.843763], [5.700649, 6.101452, 16.398436], [6.95539, 8.177362, 16.918431], [5.693434, 2.676068, 17.596277], [6.957627, 4.811234, 18.152753], [5.690736, 6.926294, 18.744341], [6.954884, 9.006051, 19.343911], [0.630705, 1.137955, 0.329716], [1.893695, 3.252068, 0.919769], [0.630705, 5.339858, 1.514157], [1.89387, 7.462209, 2.101964], [0.630705, 1.992509, 2.693238], [1.896011, 4.086041, 3.318017], [0.630705, 6.183596, 3.8594], [1.894864, 0.752942, 4.457999], [6.963542, 7.375578, 14.430482], [6.96464, 3.134632, 13.485554], [5.738024, 5.196682, 14.164231], [0.630705, 6.765287, 12.288818], [7.041355, 8.900519, 11.893185], [0.630705, 3.588733, 11.387667], [6.985846, 5.567467, 10.486076], [0.630705, 7.697974, 10.006463], [6.950042, 2.320988, 9.610071], [0.630705, 4.340809, 8.77458], [6.957742, 6.422371, 8.130591], [0.630705, 1.059088, 7.808022], [6.950515, 3.023402, 7.174662], [1.895751, 4.944921, 5.738525], [0.630705, 7.037919, 6.103564], [0.630705, 2.813944, 5.081477], [0.630705, 9.40603, 15.151394], [1.881529, 3.915258, 15.843763], [0.630705, 6.084886, 16.31837], [1.893559, 8.177362, 16.918431], [0.630705, 2.665315, 17.584712], [1.891321, 4.811234, 18.152753], [0.630705, 6.919078, 18.709597], [1.894064, 9.006051, 19.343911], [3.157692, 1.14118, 0.340385], [4.424474, 3.255878, 0.938582], [3.159634, 5.345351, 1.525528], [4.424474, 7.465434, 2.108962], [3.159078, 1.993458, 2.699357], [4.424474, 4.08901, 3.326296], [3.158895, 6.186758, 3.864349], [4.424474, 0.752119, 4.464066], [1.885406, 7.375578, 14.430482], [1.884309, 3.134632, 13.485554], [0.630705, 5.179258, 14.02233], [3.073599, 6.551809, 12.303188], [1.807593, 8.900519, 11.893185], [3.130196, 3.705807, 11.408986], [1.863102, 5.567467, 10.486076], [3.127393, 7.667644, 10.006802], [1.898907, 2.320988, 9.610071], [3.157562, 4.355177, 8.793767], [1.891206, 6.422371, 8.130591], [3.162363, 1.056021, 7.81443], [1.898433, 3.023402, 7.174662], [4.424474, 4.948705, 5.744128], [3.158579, 7.037486, 6.108859], [3.160546, 2.813253, 5.084452], [3.166941, 9.426296, 15.179978], [4.424474, 3.95501, 15.904688], [3.148299, 6.101452, 16.398436], [4.424474, 8.186517, 16.952079], [3.155515, 2.676068, 17.596277], [4.424474, 4.821547, 18.187669], [3.158213, 6.926294, 18.744341], [4.424474, 9.014229, 19.353001], [5.691257, 1.14118, 0.340385], [6.955254, 3.252068, 0.919769], [5.689315, 5.345351, 1.525528], [6.955079, 7.462209, 2.101964], [5.689871, 1.993458, 2.699357], [6.952938, 4.086041, 3.318017], [5.690053, 6.186758, 3.864349], [6.954085, 0.752942, 4.457999], [4.424474, 7.286593, 14.55899], [4.424474, 3.353202, 13.573729], [3.110925, 5.196682, 14.164231], [5.775349, 6.551809, 12.303188], [4.424474, 8.840903, 12.211913], [5.718753, 3.705807, 11.408986], [4.424474, 5.578238, 10.495772], [5.721556, 7.667644, 10.006802], [4.424474, 2.339214, 9.597052], [5.691386, 4.355177, 8.793767], [4.424474, 6.431088, 8.14162], [5.686585, 1.056021, 7.81443], [4.424474, 3.031585, 7.17853], [6.953197, 4.944921, 5.738525], [5.690369, 7.037486, 6.108859], [5.688403, 2.813253, 5.084452]]}}, {"cell": "Σ9(221) tilt boundary with one Bi", "site": "in place of one Cu, 0.3 Å from site 4, with like sites only 2.53 Å apart, 11 neighbours at 2.51–2.89 Å and the next at 3.26", "energy_from_the_grain_eV": -0.648, "k_mesh": [4, 4, 2], "energy_eV": -642370.94773054, "stress_GPa": [[-0.8297, -0.0, -0.0], [-0.0, -2.2501, 0.1477], [-0.0, 0.1477, -2.3956]], "total_site_moment_bohr_magnetons": 0.0, "start_made_by": "relaxation in the learned potential PET-OMat", "start_angstrom": {"symbols": ["Cu", "Cu", "Cu", "Cu", "Cu", "Cu", "Cu", "Cu", "Cu", "Cu", "Cu", "Cu", "Cu", "Cu", "Cu", "Cu", "Cu", "Cu", "Cu", "Cu", "Cu", "Cu", "Cu", "Cu", "Cu", "Cu", "Cu", "Cu", "Cu", "Cu", "Cu", "Cu", "Cu", "Cu", "Cu", "Cu", "Cu", "Cu", "Cu", "Cu", "Cu", "Cu", "Cu", "Cu", "Cu", "Cu", "Cu", "Cu", "Cu", "Cu", "Cu", "Cu", "Cu", "Cu", "Cu", "Cu", "Cu", "Cu", "Cu", "Cu", "Cu", "Bi", "Cu", "Cu", "Cu", "Cu", "Cu", "Cu", "Cu", "Cu", "Cu", "Cu", "Cu", "Cu", "Cu", "Cu", "Cu", "Cu", "Cu", "Cu", "Cu", "Cu", "Cu", "Cu", "Cu", "Cu", "Cu", "Cu", "Cu", "Cu", "Cu", "Cu", "Cu", "Cu", "Cu", "Cu"], "cell": [[7.587539, 0.0, 0.0], [0.0, 7.587539, 0.0], [0.0, 2.402721, 19.598203]], "positions": [[5.688263, 9.374564, 15.146398], [6.95585, 3.922616, 15.792964], [5.689495, 6.063919, 16.298115], [6.953427, 8.138104, 16.904401], [5.689953, 2.651112, 17.534174], [6.953115, 4.791582, 18.096066], [5.68806, 6.886662, 18.689718], [6.953998, 8.973585, 19.291759], [0.630705, 1.121793, 0.263247], [1.896553, 3.22891, 0.869887], [0.630705, 5.299969, 1.485993], [1.891468, 7.438641, 2.013246], [0.630705, 1.989629, 2.619431], [1.898341, 4.032818, 3.317856], [0.630705, 6.171348, 3.797214], [1.864123, 0.729347, 4.327515], [6.958668, 7.340307, 14.458219], [6.956343, 3.100995, 13.514917], [5.691312, 5.149513, 13.987968], [0.630705, 6.880175, 12.351285], [6.957635, 8.947814, 11.941156], [0.630705, 3.633019, 11.472725], [6.954697, 5.624403, 10.656069], [0.630705, 7.734866, 10.048617], [6.968757, 2.357997, 9.681418], [0.630705, 4.409703, 8.928542], [6.960642, 6.437495, 8.176206], [0.630705, 1.098309, 7.81429], [6.959241, 3.123058, 7.258547], [1.81146, 4.96998, 5.684155], [0.630705, 7.097791, 6.08565], [0.630705, 2.74772, 5.135882], [0.630705, 9.374951, 15.150436], [1.893098, 3.922616, 15.792964], [0.630705, 6.061082, 16.288754], [1.895521, 8.138104, 16.904401], [0.630705, 2.65062, 17.53278], [1.895834, 4.791582, 18.096066], [0.630705, 6.885035, 18.684943], [1.89495, 8.973585, 19.291759], [3.160638, 1.118764, 0.269482], [4.424474, 3.224319, 0.871008], [3.158756, 5.304367, 1.49001], [4.424474, 7.430831, 2.020708], [3.157846, 1.978312, 2.633394], [4.424474, 4.026486, 3.294075], [3.133325, 6.195779, 3.803257], [4.424474, 0.717612, 4.334913], [1.890281, 7.340307, 14.458219], [1.892605, 3.100995, 13.514917], [0.630705, 5.157741, 13.958182], [3.150426, 6.860084, 12.393157], [1.891314, 8.947814, 11.941156], [3.155973, 3.619681, 11.47836], [1.894251, 5.624403, 10.656069], [3.150256, 7.718098, 10.145198], [1.880191, 2.357997, 9.681418], [3.172286, 4.388567, 8.957086], [1.888307, 6.437495, 8.176206], [3.096577, 1.073158, 7.971565], [1.889708, 3.123058, 7.258547], [4.424474, 4.999895, 6.016909], [3.083022, 7.292289, 6.111139], [3.130555, 2.640175, 5.152689], [3.160685, 9.374564, 15.146398], [4.424474, 3.922026, 15.800773], [3.159453, 6.063919, 16.298115], [4.424474, 8.139939, 16.905697], [3.158995, 2.651112, 17.534174], [4.424474, 4.791086, 18.099248], [3.160889, 6.886662, 18.689718], [4.424474, 8.974525, 19.291995], [5.68831, 1.118764, 0.269482], [6.952395, 3.22891, 0.869887], [5.690193, 5.304367, 1.49001], [6.95748, 7.438641, 2.013246], [5.691102, 1.978312, 2.633394], [6.950608, 4.032818, 3.317856], [5.715623, 6.195779, 3.803257], [6.984825, 0.729347, 4.327515], [4.424474, 7.336831, 14.4648], [4.424474, 3.11702, 13.520454], [3.157636, 5.149513, 13.987968], [5.698523, 6.860084, 12.393157], [4.424474, 8.925489, 12.006898], [5.692976, 3.619681, 11.47836], [4.424474, 5.614807, 10.6995], [5.698692, 7.718098, 10.145198], [4.424474, 2.311852, 9.748363], [5.676663, 4.388567, 8.957086], [4.424474, 6.552151, 8.307878], [5.752371, 1.073158, 7.971565], [4.424474, 2.885067, 7.355419], [7.037488, 4.96998, 5.684155], [5.765926, 7.292289, 6.111139], [5.718394, 2.640175, 5.152689]]}, "relaxed_by_dft_angstrom": {"symbols": ["Cu", "Cu", "Cu", "Cu", "Cu", "Cu", "Cu", "Cu", "Cu", "Cu", "Cu", "Cu", "Cu", "Cu", "Cu", "Cu", "Cu", "Cu", "Cu", "Cu", "Cu", "Cu", "Cu", "Cu", "Cu", "Cu", "Cu", "Cu", "Cu", "Cu", "Cu", "Cu", "Cu", "Cu", "Cu", "Cu", "Cu", "Cu", "Cu", "Cu", "Cu", "Cu", "Cu", "Cu", "Cu", "Cu", "Cu", "Cu", "Cu", "Cu", "Cu", "Cu", "Cu", "Cu", "Cu", "Cu", "Cu", "Cu", "Cu", "Cu", "Cu", "Bi", "Cu", "Cu", "Cu", "Cu", "Cu", "Cu", "Cu", "Cu", "Cu", "Cu", "Cu", "Cu", "Cu", "Cu", "Cu", "Cu", "Cu", "Cu", "Cu", "Cu", "Cu", "Cu", "Cu", "Cu", "Cu", "Cu", "Cu", "Cu", "Cu", "Cu", "Cu", "Cu", "Cu", "Cu"], "cell": [[7.587539, 0.0, 0.0], [0.0, 7.587539, 0.0], [0.0, 2.402721, 19.598203]], "positions": [[5.688922, 9.381801, 15.147785], [6.955591, 3.924939, 15.790746], [5.689234, 6.065782, 16.300107], [6.953336, 8.142303, 16.906243], [5.690074, 2.65279, 17.533176], [6.952877, 4.791867, 18.097878], [5.688085, 6.887002, 18.690484], [6.95416, 8.974225, 19.294676], [0.630705, 1.11993, 0.265368], [1.896842, 3.225874, 0.873784], [0.630705, 5.297582, 1.486584], [1.890686, 7.440462, 2.019371], [0.630705, 1.985969, 2.626317], [1.898353, 4.036242, 3.310225], [0.630705, 6.174132, 3.797748], [1.865842, 0.726549, 4.342863], [6.958666, 7.34067, 14.46575], [6.956985, 3.108616, 13.50993], [5.691518, 5.156366, 13.992506], [0.630705, 6.882309, 12.352807], [6.95772, 8.95475, 11.934194], [0.630705, 3.631282, 11.459116], [6.954086, 5.62471, 10.652595], [0.630705, 7.740195, 10.057398], [6.968235, 2.354119, 9.671899], [0.630705, 4.406256, 8.926068], [6.962469, 6.444513, 8.202329], [0.630705, 1.083813, 7.816976], [6.965312, 3.108391, 7.255347], [1.810526, 4.953445, 5.667989], [0.630705, 7.070649, 6.095286], [0.630705, 2.750897, 5.121526], [0.630705, 9.379951, 15.150265], [1.893357, 3.924939, 15.790746], [0.630705, 6.062258, 16.293657], [1.895612, 8.142303, 16.906243], [0.630705, 2.653187, 17.531691], [1.896071, 4.791867, 18.097878], [0.630705, 6.884939, 18.685597], [1.894788, 8.974225, 19.294676], [3.16071, 1.116445, 0.271216], [4.424474, 3.221042, 0.875174], [3.15978, 5.304481, 1.4885], [4.424474, 7.433128, 2.029995], [3.158723, 1.974345, 2.639865], [4.424474, 4.029333, 3.286305], [3.132072, 6.199807, 3.801701], [4.424474, 0.719579, 4.35335], [1.890282, 7.34067, 14.46575], [1.891964, 3.108616, 13.50993], [0.630705, 5.16454, 13.969751], [3.150797, 6.866499, 12.391781], [1.891228, 8.95475, 11.934194], [3.155921, 3.616177, 11.465862], [1.894862, 5.62471, 10.652595], [3.149493, 7.720594, 10.1428], [1.880714, 2.354119, 9.671899], [3.169804, 4.383139, 8.957232], [1.886479, 6.444513, 8.202329], [3.101845, 1.068629, 7.965184], [1.883636, 3.108391, 7.255347], [4.424474, 4.998586, 6.006432], [3.075323, 7.276955, 6.120044], [3.12754, 2.65535, 5.135644], [3.160027, 9.381801, 15.147785], [4.424474, 3.924623, 15.799367], [3.159714, 6.065782, 16.300107], [4.424474, 8.143999, 16.905754], [3.158874, 2.65279, 17.533176], [4.424474, 4.793251, 18.10162], [3.160863, 6.887002, 18.690484], [4.424474, 8.976678, 19.294775], [5.688238, 1.116445, 0.271216], [6.952106, 3.225874, 0.873784], [5.689169, 5.304481, 1.4885], [6.958263, 7.440462, 2.019371], [5.690225, 1.974345, 2.639865], [6.950595, 4.036242, 3.310225], [5.716877, 6.199807, 3.801701], [6.983106, 0.726549, 4.342863], [4.424474, 7.339821, 14.469228], [4.424474, 3.121963, 13.515957], [3.15743, 5.156366, 13.992506], [5.698151, 6.866499, 12.391781], [4.424474, 8.933813, 11.993358], [5.693028, 3.616177, 11.465862], [4.424474, 5.613782, 10.694599], [5.699455, 7.720594, 10.1428], [4.424474, 2.310198, 9.736915], [5.679145, 4.383139, 8.957232], [4.424474, 6.543675, 8.320429], [5.747103, 1.068629, 7.965184], [4.424474, 2.882043, 7.349962], [7.038422, 4.953445, 5.667989], [5.773626, 7.276955, 6.120044], [5.721409, 2.65535, 5.135644]]}}, {"cell": "Σ9(221) tilt boundary with one Bi", "site": "in place of one Cu, 0.3 Å from site 5, with like sites only 2.53 Å apart, 13 neighbours at 2.62–3.18 Å and the next at 3.74", "energy_from_the_grain_eV": -0.646, "k_mesh": [4, 4, 2], "energy_eV": -642370.9206188639, "stress_GPa": [[-1.0303, -0.0, -0.0], [-0.0, -1.9934, -0.3292], [-0.0, -0.3292, -2.6784]], "total_site_moment_bohr_magnetons": 0.0, "start_made_by": "relaxation in the learned potential PET-OMat", "start_angstrom": {"symbols": ["Cu", "Cu", "Cu", "Cu", "Cu", "Cu", "Cu", "Cu", "Cu", "Cu", "Cu", "Cu", "Cu", "Cu", "Cu", "Cu", "Cu", "Cu", "Cu", "Cu", "Cu", "Cu", "Cu", "Cu", "Cu", "Cu", "Cu", "Cu", "Cu", "Cu", "Cu", "Cu", "Cu", "Cu", "Cu", "Cu", "Cu", "Cu", "Cu", "Cu", "Cu", "Cu", "Cu", "Cu", "Cu", "Cu", "Cu", "Cu", "Cu", "Cu", "Cu", "Cu", "Cu", "Cu", "Cu", "Cu", "Cu", "Cu", "Cu", "Cu", "Cu", "Cu", "Cu", "Cu", "Cu", "Cu", "Cu", "Cu", "Cu", "Cu", "Cu", "Cu", "Cu", "Cu", "Cu", "Cu", "Cu", "Cu", "Cu", "Cu", "Cu", "Cu", "Cu", "Cu", "Cu", "Cu", "Cu", "Cu", "Cu", "Cu", "Cu", "Cu", "Cu", "Cu", "Cu", "Bi"], "cell": [[7.587539, 0.0, 0.0], [0.0, 7.587539, 0.0], [0.0, 2.402721, 19.598203]], "positions": [[5.689064, 9.346215, 15.141488], [6.955312, 3.905804, 15.766813], [5.689064, 6.008327, 16.296425], [6.953914, 8.096846, 16.91009], [5.689064, 2.613844, 17.506964], [6.955309, 4.737837, 18.091252], [5.689064, 6.825944, 18.679599], [6.954235, 8.921328, 19.270722], [0.633024, 1.061707, 0.270394], [1.895295, 3.1628, 0.876411], [0.638258, 5.246767, 1.468567], [1.895295, 7.380881, 2.038757], [0.63601, 1.911338, 2.649729], [1.895295, 3.970352, 3.305773], [0.651695, 6.0913, 3.802215], [1.895295, 0.675858, 4.402749], [6.954778, 7.293818, 14.526434], [6.956609, 3.085671, 13.516624], [5.689064, 5.154481, 13.903759], [0.631783, 7.055479, 12.440251], [6.951789, 9.031378, 11.861936], [0.634916, 3.679237, 11.48559], [6.957035, 5.736767, 10.821464], [0.624615, 7.785336, 10.022581], [6.960314, 2.409874, 9.662095], [0.651312, 4.559154, 9.107695], [6.954567, 6.501585, 8.193771], [0.630722, 1.198635, 7.756855], [7.029571, 3.369156, 7.443138], [1.895295, 4.956747, 5.66259], [0.651277, 7.056623, 6.133748], [0.710213, 2.72861, 5.209758], [0.630798, 9.346498, 15.149244], [1.895295, 3.905653, 15.765351], [0.632004, 6.008714, 16.297651], [1.895295, 8.099694, 16.91859], [0.63134, 2.61782, 17.519224], [1.895295, 4.738603, 18.097044], [0.632064, 6.830803, 18.686717], [1.895295, 8.932446, 19.290104], [3.157565, 1.061707, 0.270394], [4.420466, 3.159743, 0.864243], [3.152331, 5.246767, 1.468567], [4.421848, 7.351226, 1.994542], [3.154579, 1.911338, 2.649729], [4.407035, 3.997831, 3.262464], [3.138895, 6.0913, 3.802215], [4.357455, 0.538359, 4.306971], [1.895295, 7.295128, 14.527735], [1.895295, 3.073543, 13.51322], [0.633385, 5.15847, 13.891436], [3.158806, 7.055479, 12.440251], [1.895295, 9.038363, 11.826203], [3.155674, 3.679237, 11.48559], [1.895295, 5.754447, 10.824772], [3.165975, 7.785336, 10.022581], [1.895295, 2.409692, 9.613992], [3.139277, 4.559154, 9.107695], [1.895295, 6.531262, 8.210105], [3.159867, 1.198635, 7.756855], [1.895295, 3.309217, 7.350372], [4.390756, 5.022991, 5.692244], [3.139313, 7.056623, 6.133748], [3.080376, 2.72861, 5.209758], [3.159791, 9.346498, 15.149244], [4.422817, 3.905804, 15.766813], [3.158586, 6.008714, 16.297651], [4.424215, 8.096846, 16.91009], [3.15925, 2.61782, 17.519224], [4.422819, 4.737837, 18.091252], [3.158526, 6.830803, 18.686717], [4.423894, 8.921328, 19.270722], [5.689064, 1.051105, 0.241863], [6.957662, 3.159743, 0.864243], [5.689064, 5.239207, 1.457749], [6.956281, 7.351226, 1.994542], [5.689064, 1.870798, 2.577562], [6.971094, 3.997831, 3.262464], [5.689064, 6.086011, 3.802066], [7.020674, 0.538359, 4.306971], [4.423351, 7.293818, 14.526434], [4.42152, 3.085671, 13.516624], [3.157205, 5.15847, 13.891436], [5.689064, 7.038202, 12.447933], [4.42634, 9.031378, 11.861936], [5.689064, 3.679234, 11.491633], [4.421094, 5.736767, 10.821464], [5.689064, 7.761274, 10.064916], [4.417815, 2.409874, 9.662095], [5.689064, 4.544121, 9.102235], [4.423561, 6.501585, 8.193771], [5.689064, 1.174976, 7.87614], [4.348558, 3.369156, 7.443138], [6.987373, 5.022991, 5.692244], [5.689064, 7.075158, 6.132003], [5.689064, 2.532108, 5.349792]]}, "relaxed_by_dft_angstrom": {"symbols": ["Cu", "Cu", "Cu", "Cu", "Cu", "Cu", "Cu", "Cu", "Cu", "Cu", "Cu", "Cu", "Cu", "Cu", "Cu", "Cu", "Cu", "Cu", "Cu", "Cu", "Cu", "Cu", "Cu", "Cu", "Cu", "Cu", "Cu", "Cu", "Cu", "Cu", "Cu", "Cu", "Cu", "Cu", "Cu", "Cu", "Cu", "Cu", "Cu", "Cu", "Cu", "Cu", "Cu", "Cu", "Cu", "Cu", "Cu", "Cu", "Cu", "Cu", "Cu", "Cu", "Cu", "Cu", "Cu", "Cu", "Cu", "Cu", "Cu", "Cu", "Cu", "Cu", "Cu", "Cu", "Cu", "Cu", "Cu", "Cu", "Cu", "Cu", "Cu", "Cu", "Cu", "Cu", "Cu", "Cu", "Cu", "Cu", "Cu", "Cu", "Cu", "Cu", "Cu", "Cu", "Cu", "Cu", "Cu", "Cu", "Cu", "Cu", "Cu", "Cu", "Cu", "Cu", "Cu", "Bi"], "cell": [[7.587539, 0.0, 0.0], [0.0, 7.587539, 0.0], [0.0, 2.402721, 19.598203]], "positions": [[5.689064, 9.350411, 15.14126], [6.955523, 3.90537, 15.764925], [5.689064, 6.008079, 16.298761], [6.953482, 8.098283, 16.908457], [5.689064, 2.615467, 17.506168], [6.955199, 4.737492, 18.093637], [5.689064, 6.826395, 18.679205], [6.95462, 8.922239, 19.271292], [0.632772, 1.060789, 0.272513], [1.895295, 3.158379, 0.883372], [0.63809, 5.248003, 1.465628], [1.895295, 7.385662, 2.044392], [0.635803, 1.908767, 2.657716], [1.895295, 3.97692, 3.298668], [0.652001, 6.094167, 3.803064], [1.895295, 0.670131, 4.411989], [6.954421, 7.292773, 14.527027], [6.957633, 3.091375, 13.511993], [5.689064, 5.157575, 13.911191], [0.631983, 7.051382, 12.435211], [6.951862, 9.035168, 11.861295], [0.635682, 3.684166, 11.476812], [6.956912, 5.74023, 10.804661], [0.623743, 7.793507, 10.031645], [6.959205, 2.411029, 9.659071], [0.651718, 4.555179, 9.09577], [6.954856, 6.508185, 8.209148], [0.632405, 1.186274, 7.770264], [7.033445, 3.355902, 7.437541], [1.895295, 4.949719, 5.658796], [0.652955, 7.042877, 6.143004], [0.71338, 2.739284, 5.191473], [0.630221, 9.350223, 15.150448], [1.895295, 3.906016, 15.766228], [0.631697, 6.009773, 16.30095], [1.895295, 8.102446, 16.919112], [0.631544, 2.617961, 17.518257], [1.895295, 4.739224, 18.100588], [0.63171, 6.82932, 18.687503], [1.895295, 8.933256, 19.292819], [3.157818, 1.060789, 0.272513], [4.42147, 3.157895, 0.869888], [3.1525, 5.248003, 1.465628], [4.422216, 7.353213, 2.001213], [3.154787, 1.908767, 2.657716], [4.406166, 4.001889, 3.258243], [3.138588, 6.094167, 3.803064], [4.361652, 0.530714, 4.316878], [1.895295, 7.29488, 14.529979], [1.895295, 3.080076, 13.511923], [0.633481, 5.162799, 13.90414], [3.158607, 7.051382, 12.435211], [1.895295, 9.042819, 11.828213], [3.154907, 3.684166, 11.476812], [1.895295, 5.757077, 10.809249], [3.166847, 7.793507, 10.031645], [1.895295, 2.41041, 9.612259], [3.138872, 4.555179, 9.09577], [1.895295, 6.542303, 8.229785], [3.158185, 1.186274, 7.770264], [1.895295, 3.291584, 7.342161], [4.386645, 5.016206, 5.683338], [3.137635, 7.042877, 6.143004], [3.07721, 2.739284, 5.191473], [3.160369, 9.350223, 15.150448], [4.422606, 3.90537, 15.764925], [3.158892, 6.009773, 16.30095], [4.424647, 8.098283, 16.908457], [3.159046, 2.617961, 17.518257], [4.422929, 4.737492, 18.093637], [3.15888, 6.82932, 18.687503], [4.423509, 8.922239, 19.271292], [5.689064, 1.048687, 0.244801], [6.956659, 3.157895, 0.869888], [5.689064, 5.239213, 1.455987], [6.955913, 7.353213, 2.001213], [5.689064, 1.869833, 2.580452], [6.971963, 4.001889, 3.258243], [5.689064, 6.085369, 3.802229], [7.016477, 0.530714, 4.316878], [4.423707, 7.292773, 14.527027], [4.420496, 3.091375, 13.511993], [3.157108, 5.162799, 13.90414], [5.689064, 7.034998, 12.44042], [4.426267, 9.035168, 11.861295], [5.689064, 3.683698, 11.483043], [4.421217, 5.74023, 10.804661], [5.689064, 7.772846, 10.065254], [4.418924, 2.411029, 9.659071], [5.689064, 4.540396, 9.09178], [4.423273, 6.508185, 8.209148], [5.689064, 1.171442, 7.869008], [4.344684, 3.355902, 7.437541], [6.991484, 5.016206, 5.683338], [5.689064, 7.054601, 6.139903], [5.689064, 2.544321, 5.333811]]}}, {"cell": "clean Σ5(100) twist boundary", "dft_version": "0.2.0", "k_mesh": [4, 4, 2], "energy_eV": -663116.5369925527, "stress_GPa": [[1.9178, -0.0, -0.0], [-0.0, 1.9178, -0.0], [-0.0, -0.0, 0.3681]], "total_site_moment_bohr_magnetons": 0.0, "start_made_by": "relaxation in the learned potential PET-OMat", "start_angstrom": {"symbols": ["Cu", "Cu", "Cu", "Cu", "Cu", "Cu", "Cu", "Cu", "Cu", "Cu", "Cu", "Cu", "Cu", "Cu", "Cu", "Cu", "Cu", "Cu", "Cu", "Cu", "Cu", "Cu", "Cu", "Cu", "Cu", "Cu", "Cu", "Cu", "Cu", "Cu", "Cu", "Cu", "Cu", "Cu", "Cu", "Cu", "Cu", "Cu", "Cu", "Cu", "Cu", "Cu", "Cu", "Cu", "Cu", "Cu", "Cu", "Cu", "Cu", "Cu", "Cu", "Cu", "Cu", "Cu", "Cu", "Cu", "Cu", "Cu", "Cu", "Cu", "Cu", "Cu", "Cu", "Cu", "Cu", "Cu", "Cu", "Cu", "Cu", "Cu", "Cu", "Cu", "Cu", "Cu", "Cu", "Cu", "Cu", "Cu", "Cu", "Cu", "Cu", "Cu", "Cu", "Cu", "Cu", "Cu", "Cu", "Cu", "Cu", "Cu", "Cu", "Cu", "Cu", "Cu", "Cu", "Cu", "Cu", "Cu", "Cu", "Cu"], "cell": [[7.587539, -2.52918, 0.0], [2.52918, 7.587539, 0.0], [0.0, 0.0, 18.470154]], "positions": [[7.261656, 2.404228, 14.941692], [2.287667, 2.34322, 14.941692], [2.275986, 4.945088, 14.718425], [9.851844, 5.017777, 14.941692], [7.407034, -0.10159, 14.941692], [8.618643, 3.662441, 16.676034], [3.520868, 3.698556, 16.676034], [6.051698, 1.131611, 16.676034], [1.011396, 1.151319, 16.74681], [8.616992, 1.171027, 16.676034], [9.851674, 4.936952, 0.010568], [7.326209, -0.10142, 0.010568], [7.342481, 2.404058, 0.010568], [2.287837, 2.424045, 0.010568], [2.275986, 4.945088, 0.010568], [1.011396, 1.151319, 1.74448], [8.616992, 1.171027, 1.815255], [8.618643, 3.662441, 1.815255], [3.520868, 3.698556, 1.815255], [6.051698, 1.131611, 1.815255], [2.287667, 2.34322, 3.549598], [2.275986, 4.945088, 3.772865], [4.793484, 2.488598, 3.549598], [7.407034, -0.10159, 3.549598], [7.261656, 2.404228, 3.549598], [8.144241, 2.110033, 12.784675], [2.581862, 3.225805, 12.784675], [9.557648, 4.135192, 12.784675], [6.524449, 0.192605, 12.784675], [1.011396, 1.151319, 13.007942], [2.275986, 4.945088, 10.979556], [4.32593, 3.430202, 11.050332], [6.320052, 1.936674, 11.050332], [8.348638, 0.365964, 11.050332], [7.81358, 3.930795, 11.050332], [6.58921, 0.144246, 9.245645], [1.011396, 1.151319, 9.245645], [8.07948, 2.158392, 9.245645], [2.533503, 3.161043, 9.245645], [9.606008, 4.199954, 9.245645], [8.348638, 0.365964, 7.440958], [2.755221, 1.401616, 7.440958], [2.275986, 4.945088, 7.511734], [4.32593, 3.430202, 7.440958], [6.320052, 1.936674, 7.440958], [2.581862, 3.225805, 5.706615], [9.557648, 4.135192, 5.706615], [6.524449, 0.192605, 5.706615], [1.011396, 1.151319, 5.483348], [8.144241, 2.110033, 5.706615], [2.203297, -0.124952, 14.941692], [7.346026, 4.872399, 14.941692], [4.805165, -0.113271, 14.718425], [4.793484, 2.488598, 14.941692], [4.877854, 4.956769, 14.941692], [3.560284, 1.133261, 16.676034], [6.050047, -1.359803, 16.676034], [3.522518, 6.18997, 16.676034], [6.069755, 3.680498, 16.74681], [6.087813, 6.229386, 16.676034], [4.793315, 2.407773, 0.010568], [4.797029, 4.956939, 0.010568], [2.284122, -0.125121, 0.010568], [7.346196, 4.953224, 0.010568], [4.805165, -0.113271, 0.010568], [6.069755, 3.680498, 1.74448], [6.087813, 6.229386, 1.815255], [3.560284, 1.133261, 1.815255], [6.050047, -1.359803, 1.815255], [3.522518, 6.18997, 1.815255], [7.346026, 4.872399, 3.549598], [4.805165, -0.113271, 3.772865], [9.851844, 5.017777, 3.549598], [4.877854, 4.956769, 3.549598], [2.203297, -0.124952, 3.549598], [3.085882, -0.419147, 12.784675], [7.640221, 5.754985, 12.784675], [4.499289, 1.606012, 12.784675], [3.995269, 5.250964, 12.784675], [6.069755, 3.680498, 13.007942], [4.805165, -0.113271, 10.979556], [6.85511, -1.628157, 11.050332], [3.790872, 6.995033, 11.050332], [5.819459, 5.424323, 11.050332], [2.755221, 1.401616, 11.050332], [4.060031, 5.202605, 9.245645], [6.069755, 3.680498, 9.245645], [3.021121, -0.370788, 9.245645], [7.591862, 5.690223, 9.245645], [4.547649, 1.670774, 9.245645], [5.819459, 5.424323, 7.440958], [7.81358, 3.930795, 7.440958], [4.805165, -0.113271, 7.511734], [6.85511, -1.628157, 7.440958], [3.790872, 6.995033, 7.440958], [7.640221, 5.754985, 5.706615], [4.499289, 1.606012, 5.706615], [3.995269, 5.250964, 5.706615], [6.069755, 3.680498, 5.483348], [3.085882, -0.419147, 5.706615]]}, "relaxed_by_dft_angstrom": {"symbols": ["Cu", "Cu", "Cu", "Cu", "Cu", "Cu", "Cu", "Cu", "Cu", "Cu", "Cu", "Cu", "Cu", "Cu", "Cu", "Cu", "Cu", "Cu", "Cu", "Cu", "Cu", "Cu", "Cu", "Cu", "Cu", "Cu", "Cu", "Cu", "Cu", "Cu", "Cu", "Cu", "Cu", "Cu", "Cu", "Cu", "Cu", "Cu", "Cu", "Cu", "Cu", "Cu", "Cu", "Cu", "Cu", "Cu", "Cu", "Cu", "Cu", "Cu", "Cu", "Cu", "Cu", "Cu", "Cu", "Cu", "Cu", "Cu", "Cu", "Cu", "Cu", "Cu", "Cu", "Cu", "Cu", "Cu", "Cu", "Cu", "Cu", "Cu", "Cu", "Cu", "Cu", "Cu", "Cu", "Cu", "Cu", "Cu", "Cu", "Cu", "Cu", "Cu", "Cu", "Cu", "Cu", "Cu", "Cu", "Cu", "Cu", "Cu", "Cu", "Cu", "Cu", "Cu", "Cu", "Cu", "Cu", "Cu", "Cu", "Cu"], "cell": [[7.587539, -2.52918, 0.0], [2.52918, 7.587539, 0.0], [0.0, 0.0, 18.470154]], "positions": [[7.261656, 2.404228, 14.941692], [2.287667, 2.34322, 14.941692], [2.275986, 4.945088, 14.718425], [9.851844, 5.017777, 14.941692], [7.407034, -0.10159, 14.941692], [8.618643, 3.662441, 16.676035], [3.520868, 3.698556, 16.676035], [6.051698, 1.131611, 16.676035], [1.011396, 1.151319, 16.74681], [8.616992, 1.171027, 16.676035], [9.851674, 4.936952, 0.010568], [7.326209, -0.10142, 0.010568], [7.342481, 2.404058, 0.010568], [2.287836, 2.424045, 0.010568], [2.275986, 4.945088, 0.010568], [1.011396, 1.151319, 1.744479], [8.616992, 1.171027, 1.815255], [8.618643, 3.662441, 1.815255], [3.520868, 3.698556, 1.815255], [6.051698, 1.131611, 1.815255], [2.287667, 2.34322, 3.549598], [2.275986, 4.945088, 3.772865], [4.793484, 2.488598, 3.549598], [7.407034, -0.10159, 3.549598], [7.261656, 2.404228, 3.549598], [8.144241, 2.110032, 12.784675], [2.581862, 3.225805, 12.784675], [9.557649, 4.135192, 12.784675], [6.524449, 0.192605, 12.784675], [1.011396, 1.151319, 13.007942], [2.275986, 4.945088, 10.979556], [4.32593, 3.430202, 11.050332], [6.320052, 1.936674, 11.050332], [8.348638, 0.365964, 11.050332], [7.81358, 3.930795, 11.050332], [6.58921, 0.144246, 9.245645], [1.011396, 1.151319, 9.245645], [8.07948, 2.158392, 9.245645], [2.533503, 3.161043, 9.245645], [9.606008, 4.199954, 9.245645], [8.348638, 0.365964, 7.440958], [2.755221, 1.401616, 7.440958], [2.275986, 4.945088, 7.511733], [4.32593, 3.430202, 7.440958], [6.320052, 1.936674, 7.440958], [2.581862, 3.225805, 5.706615], [9.557649, 4.135192, 5.706615], [6.524449, 0.192605, 5.706615], [1.011396, 1.151319, 5.483348], [8.144241, 2.110032, 5.706615], [2.203297, -0.124952, 14.941692], [7.346026, 4.872399, 14.941692], [4.805165, -0.113271, 14.718425], [4.793484, 2.488598, 14.941692], [4.877854, 4.956769, 14.941692], [3.560283, 1.133261, 16.676035], [6.050047, -1.359803, 16.676035], [3.522518, 6.18997, 16.676035], [6.069755, 3.680498, 16.74681], [6.087813, 6.229386, 16.676035], [4.793315, 2.407773, 0.010568], [4.797029, 4.956939, 0.010568], [2.284122, -0.125122, 0.010568], [7.346196, 4.953224, 0.010568], [4.805165, -0.113271, 0.010568], [6.069755, 3.680498, 1.744479], [6.087813, 6.229386, 1.815255], [3.560283, 1.133261, 1.815255], [6.050047, -1.359803, 1.815255], [3.522518, 6.18997, 1.815255], [7.346026, 4.872399, 3.549598], [4.805165, -0.113271, 3.772865], [9.851844, 5.017777, 3.549598], [4.877854, 4.956769, 3.549598], [2.203297, -0.124952, 3.549598], [3.085882, -0.419147, 12.784675], [7.640221, 5.754985, 12.784675], [4.499289, 1.606012, 12.784675], [3.995269, 5.250964, 12.784675], [6.069755, 3.680498, 13.007942], [4.805165, -0.113271, 10.979556], [6.85511, -1.628158, 11.050332], [3.790872, 6.995033, 11.050332], [5.819459, 5.424323, 11.050332], [2.755221, 1.401616, 11.050332], [4.060031, 5.202605, 9.245645], [6.069755, 3.680498, 9.245645], [3.02112, -0.370788, 9.245645], [7.591862, 5.690223, 9.245645], [4.547648, 1.670774, 9.245645], [5.819459, 5.424323, 7.440958], [7.81358, 3.930795, 7.440958], [4.805165, -0.113271, 7.511733], [6.85511, -1.628158, 7.440958], [3.790872, 6.995033, 7.440958], [7.640221, 5.754985, 5.706615], [4.499289, 1.606012, 5.706615], [3.995269, 5.250964, 5.706615], [6.069755, 3.680498, 5.483348], [3.085882, -0.419147, 5.706615]]}}, {"cell": "Σ5(100) twist boundary with one Bi", "site": "in place of one Cu, 0.0 Å from site 2, 12 neighbours at 2.73–2.77 Å and the next at 3.49", "energy_from_the_grain_eV": -1.15, "k_mesh": [4, 4, 2], "energy_eV": -668895.6045919893, "stress_GPa": [[0.1097, 0.0, 0.0], [0.0, 0.1097, 0.0], [0.0, 0.0, -1.6275]], "total_site_moment_bohr_magnetons": 0.0, "start_made_by": "relaxation in the learned potential PET-OMat", "start_angstrom": {"symbols": ["Cu", "Cu", "Cu", "Cu", "Cu", "Cu", "Cu", "Cu", "Cu", "Cu", "Cu", "Cu", "Cu", "Cu", "Cu", "Cu", "Cu", "Cu", "Cu", "Cu", "Cu", "Bi", "Cu", "Cu", "Cu", "Cu", "Cu", "Cu", "Cu", "Cu", "Cu", "Cu", "Cu", "Cu", "Cu", "Cu", "Cu", "Cu", "Cu", "Cu", "Cu", "Cu", "Cu", "Cu", "Cu", "Cu", "Cu", "Cu", "Cu", "Cu", "Cu", "Cu", "Cu", "Cu", "Cu", "Cu", "Cu", "Cu", "Cu", "Cu", "Cu", "Cu", "Cu", "Cu", "Cu", "Cu", "Cu", "Cu", "Cu", "Cu", "Cu", "Cu", "Cu", "Cu", "Cu", "Cu", "Cu", "Cu", "Cu", "Cu", "Cu", "Cu", "Cu", "Cu", "Cu", "Cu", "Cu", "Cu", "Cu", "Cu", "Cu", "Cu", "Cu", "Cu", "Cu", "Cu", "Cu", "Cu", "Cu", "Cu"], "cell": [[7.587539, -2.52918, 0.0], [2.52918, 7.587539, 0.0], [0.0, 0.0, 18.470154]], "positions": [[7.260387, 2.407047, 14.930252], [2.289033, 2.344702, 14.930252], [2.276703, 4.948557, 14.71455], [9.851912, 5.023232, 14.930252], [7.412991, -0.097165, 14.92763], [8.621333, 3.667116, 16.651761], [3.519612, 3.700818, 16.651761], [6.048223, 1.133687, 16.64241], [1.012113, 1.154788, 16.716827], [8.616503, 1.176468, 16.651761], [9.859361, 4.955649, -0.0369], [7.313896, -0.09719, -0.036173], [7.327971, 2.414497, -0.0369], [2.281584, 2.412286, -0.0369], [2.276703, 4.948557, -0.025725], [1.012113, 1.154788, 1.715306], [8.56041, 1.144516, 1.71621], [8.589381, 3.72321, 1.71621], [3.551564, 3.644725, 1.71621], [6.02376, 1.148832, 1.781143], [2.266339, 2.195016, 3.586855], [2.276703, 4.948557, 3.794998], [4.723818, 2.472134, 3.541423], [7.387819, -0.027738, 3.541423], [7.110701, 2.429742, 3.586855], [8.149148, 2.112848, 12.789739], [2.583233, 3.233463, 12.789739], [9.557713, 4.134471, 12.789739], [6.524051, 0.201885, 12.788999], [1.012113, 1.154788, 13.010197], [2.276703, 4.948557, 10.992888], [4.324873, 3.434869, 11.068972], [6.321558, 1.944746, 11.072482], [8.350554, 0.371207, 11.068972], [7.816072, 3.933065, 11.068972], [6.58626, 0.147384, 9.290388], [1.012113, 1.154788, 9.283675], [8.080886, 2.160094, 9.274291], [2.535986, 3.165202, 9.274291], [9.604959, 4.202733, 9.274291], [8.341962, 0.356115, 7.498286], [2.775932, 1.390065, 7.501221], [2.276703, 4.948557, 7.539739], [4.339965, 3.426277, 7.498286], [6.30575, 1.920148, 7.501221], [2.576516, 3.140051, 5.810453], [9.564429, 4.227884, 5.810453], [6.524988, 0.161659, 5.732685], [1.012113, 1.154788, 5.541613], [8.055735, 2.119564, 5.810453], [2.198774, -0.122439, 14.92763], [7.3477, 4.870628, 14.92763], [4.805883, -0.109802, 14.703831], [4.793245, 2.497306, 14.92763], [4.880558, 4.960887, 14.930252], [3.562393, 1.132538, 16.64241], [6.049372, -1.352143, 16.64241], [3.524442, 6.191467, 16.651761], [6.070473, 3.683967, 16.716827], [6.092722, 6.234247, 16.64241], [4.79327, 2.398211, -0.036173], [4.812975, 4.953438, -0.0369], [2.297869, -0.122415, -0.036173], [7.347675, 4.969724, -0.036173], [4.805883, -0.109802, -0.028619], [6.070473, 3.683967, 1.715306], [6.117185, 6.219103, 1.781143], [3.547249, 1.108075, 1.781143], [6.064517, -1.327679, 1.781143], [3.580535, 6.223419, 1.71621], [7.417127, 4.8958, 3.541423], [4.805883, -0.109802, 3.776159], [9.874606, 5.172919, 3.586855], [5.030244, 4.938193, 3.586855], [2.223946, -0.191866, 3.541423], [3.087714, -0.421489, 12.788999], [7.646749, 5.759568, 12.788999], [4.494196, 1.608366, 12.788999], [3.991797, 5.255087, 12.789739], [6.070473, 3.683967, 13.010197], [4.805883, -0.109802, 11.006691], [6.860431, -1.625478, 11.072482], [3.790391, 6.996727, 11.068972], [5.819387, 5.423188, 11.072482], [2.751334, 1.405874, 11.072482], [4.060059, 5.20784, 9.274291], [6.070473, 3.683967, 9.283675], [3.025505, -0.366989, 9.290388], [7.592249, 5.69736, 9.290388], [4.548696, 1.670575, 9.290388], [5.835195, 5.447787, 7.501221], [7.80098, 3.941658, 7.498286], [4.805883, -0.109802, 7.549683], [6.835833, -1.609669, 7.501221], [3.798983, 7.01182, 7.498286], [7.606523, 5.758631, 5.732685], [4.534422, 1.609303, 5.732685], [4.08521, 5.24837, 5.810453], [6.070473, 3.683967, 5.541613], [3.086777, -0.381263, 5.732685]]}, "relaxed_by_dft_angstrom": {"symbols": ["Cu", "Cu", "Cu", "Cu", "Cu", "Cu", "Cu", "Cu", "Cu", "Cu", "Cu", "Cu", "Cu", "Cu", "Cu", "Cu", "Cu", "Cu", "Cu", "Cu", "Cu", "Bi", "Cu", "Cu", "Cu", "Cu", "Cu", "Cu", "Cu", "Cu", "Cu", "Cu", "Cu", "Cu", "Cu", "Cu", "Cu", "Cu", "Cu", "Cu", "Cu", "Cu", "Cu", "Cu", "Cu", "Cu", "Cu", "Cu", "Cu", "Cu", "Cu", "Cu", "Cu", "Cu", "Cu", "Cu", "Cu", "Cu", "Cu", "Cu", "Cu", "Cu", "Cu", "Cu", "Cu", "Cu", "Cu", "Cu", "Cu", "Cu", "Cu", "Cu", "Cu", "Cu", "Cu", "Cu", "Cu", "Cu", "Cu", "Cu", "Cu", "Cu", "Cu", "Cu", "Cu", "Cu", "Cu", "Cu", "Cu", "Cu", "Cu", "Cu", "Cu", "Cu", "Cu", "Cu", "Cu", "Cu", "Cu", "Cu"], "cell": [[7.587539, -2.52918, 0.0], [2.52918, 7.587539, 0.0], [0.0, 0.0, 18.470154]], "positions": [[7.261104, 2.407997, 14.928523], [2.288084, 2.345419, 14.928523], [2.276703, 4.948557, 14.717861], [9.852861, 5.022515, 14.928523], [7.412924, -0.095543, 14.927857], [8.62055, 3.667983, 16.651332], [3.520395, 3.699952, 16.651332], [6.045832, 1.13845, 16.63893], [1.012113, 1.154788, 16.716684], [8.615636, 1.175685, 16.651332], [9.860435, 4.955218, -0.037263], [7.309237, -0.09345, -0.040336], [7.328401, 2.41557, -0.037263], [2.28051, 2.412717, -0.037263], [2.276703, 4.948557, -0.027043], [1.012113, 1.154788, 1.708919], [8.555375, 1.143582, 1.714059], [8.588447, 3.728244, 1.714059], [3.552499, 3.639691, 1.714059], [6.020491, 1.151223, 1.782068], [2.259667, 2.190536, 3.585813], [2.276703, 4.948557, 3.783786], [4.720769, 2.470938, 3.54483], [7.386623, -0.024689, 3.54483], [7.106221, 2.436414, 3.585813], [8.150107, 2.112645, 12.789378], [2.583436, 3.234422, 12.789378], [9.55751, 4.133512, 12.789378], [6.525767, 0.200094, 12.788891], [1.012113, 1.154788, 13.009093], [2.276703, 4.948557, 10.988557], [4.324659, 3.437253, 11.069996], [6.3211, 1.942821, 11.072793], [8.352938, 0.371421, 11.069996], [7.816286, 3.930681, 11.069996], [6.589416, 0.146169, 9.293274], [1.012113, 1.154788, 9.285587], [8.079632, 2.158115, 9.274711], [2.537965, 3.163947, 9.274711], [9.60298, 4.203987, 9.274711], [8.34408, 0.354816, 7.49817], [2.778579, 1.389604, 7.504828], [2.276703, 4.948557, 7.542597], [4.341264, 3.428396, 7.49817], [6.305289, 1.917501, 7.504828], [2.58003, 3.139799, 5.812656], [9.560916, 4.228135, 5.812656], [6.523712, 0.15968, 5.735211], [1.012113, 1.154788, 5.544925], [8.055484, 2.116051, 5.812656], [2.198842, -0.124062, 14.927857], [7.349322, 4.870696, 14.927857], [4.805883, -0.109802, 14.704244], [4.791623, 2.497239, 14.927857], [4.879841, 4.959938, 14.928523], [3.55763, 1.130148, 16.63893], [6.054135, -1.349752, 16.63893], [3.525309, 6.192249, 16.651332], [6.070473, 3.683967, 16.716684], [6.095113, 6.229484, 16.63893], [4.78953, 2.393553, -0.040336], [4.812544, 4.952364, -0.037263], [2.302528, -0.126155, -0.040336], [7.351415, 4.974382, -0.040336], [4.805883, -0.109802, -0.03296], [6.070473, 3.683967, 1.708919], [6.120454, 6.216712, 1.782068], [3.544857, 1.104806, 1.782068], [6.066908, -1.324411, 1.782068], [3.58557, 6.224353, 1.714059], [7.420176, 4.896996, 3.54483], [4.805883, -0.109802, 3.773879], [9.881279, 5.177399, 3.585813], [5.034725, 4.931521, 3.585813], [2.225142, -0.194916, 3.54483], [3.085998, -0.419698, 12.788891], [7.644958, 5.757853, 12.788891], [4.495987, 1.610082, 12.788891], [3.990838, 5.25529, 12.789378], [6.070473, 3.683967, 13.009093], [4.805883, -0.109802, 11.006272], [6.858506, -1.62502, 11.072793], [3.788007, 6.996513, 11.069996], [5.819845, 5.425114, 11.072793], [2.753259, 1.405416, 11.072793], [4.061313, 5.209819, 9.274711], [6.070473, 3.683967, 9.285587], [3.02235, -0.365774, 9.293274], [7.591034, 5.694204, 9.293274], [4.549911, 1.673731, 9.293274], [5.835656, 5.450434, 7.504828], [7.799681, 3.939539, 7.49817], [4.805883, -0.109802, 7.557442], [6.833186, -1.609209, 7.504828], [3.796865, 7.013118, 7.49817], [7.604545, 5.759908, 5.735211], [4.5364, 1.608027, 5.735211], [4.085461, 5.251884, 5.812656], [6.070473, 3.683967, 5.544925], [3.088053, -0.379285, 5.735211]]}}, {"cell": "Σ5(100) twist boundary with one Bi", "site": "in place of one Cu, 0.2 Å from site 4, 12 neighbours at 2.74–2.76 Å and the next at 3.50", "energy_from_the_grain_eV": -1.12, "k_mesh": [4, 4, 2], "energy_eV": -668895.5690538823, "stress_GPa": [[-0.3967, 0.0, 0.0], [0.0, -0.3967, 0.0], [0.0, 0.0, -1.7049]], "total_site_moment_bohr_magnetons": 0.0, "start_made_by": "relaxation in the learned potential PET-OMat", "start_angstrom": {"symbols": ["Cu", "Cu", "Cu", "Cu", "Cu", "Cu", "Cu", "Cu", "Cu", "Cu", "Cu", "Cu", "Cu", "Cu", "Cu", "Cu", "Cu", "Cu", "Cu", "Cu", "Cu", "Cu", "Cu", "Cu", "Cu", "Cu", "Cu", "Cu", "Cu", "Cu", "Cu", "Cu", "Cu", "Cu", "Cu", "Cu", "Cu", "Cu", "Cu", "Cu", "Cu", "Cu", "Cu", "Cu", "Cu", "Cu", "Cu", "Cu", "Cu", "Cu", "Cu", "Cu", "Cu", "Cu", "Cu", "Cu", "Cu", "Cu", "Cu", "Cu", "Cu", "Cu", "Cu", "Cu", "Cu", "Cu", "Cu", "Cu", "Cu", "Cu", "Cu", "Cu", "Cu", "Cu", "Cu", "Cu", "Cu", "Cu", "Cu", "Cu", "Cu", "Cu", "Cu", "Cu", "Cu", "Cu", "Cu", "Cu", "Cu", "Cu", "Cu", "Cu", "Bi", "Cu", "Cu", "Cu", "Cu", "Cu", "Cu", "Cu"], "cell": [[7.587539, -2.52918, 0.0], [2.52918, 7.587539, 0.0], [0.0, 0.0, 18.470154]], "positions": [[7.255792, 2.407382, 14.980717], [2.288698, 2.340107, 14.980717], [2.276703, 4.948557, 14.758458], [9.852247, 5.027827, 14.980717], [7.409243, -0.095966, 14.976896], [8.621527, 3.665773, 16.694297], [3.519417, 3.702161, 16.694297], [6.049175, 1.132553, 16.69953], [1.012113, 1.154788, 16.766491], [8.617845, 1.176662, 16.694297], [9.856046, 4.938071, 0.012443], [7.331297, -0.09823, 0.013653], [7.345548, 2.411182, 0.012443], [2.284898, 2.429863, 0.012443], [2.276703, 4.948557, 0.015987], [1.012113, 1.154788, 1.75123], [8.615612, 1.170765, 1.804518], [8.61563, 3.668007, 1.804518], [3.525315, 3.699927, 1.804518], [6.071702, 1.156318, 1.78838], [2.261123, 2.386136, 3.512519], [2.276703, 4.948557, 3.752751], [4.781657, 2.485766, 3.584501], [7.40145, -0.085577, 3.584501], [7.301821, 2.434957, 3.512519], [8.14606, 2.117164, 12.842688], [2.578916, 3.230376, 12.842688], [9.562028, 4.137558, 12.842688], [6.521964, 0.202751, 12.835192], [1.012113, 1.154788, 13.059532], [2.276703, 4.948557, 11.052896], [4.31624, 3.434438, 11.125221], [6.320119, 1.949306, 11.117327], [8.350122, 0.379839, 11.125221], [7.824704, 3.933497, 11.125221], [6.629752, 0.175028, 9.337987], [1.012113, 1.154788, 9.336705], [8.09682, 2.199825, 9.311216], [2.496255, 3.181136, 9.311216], [9.644689, 4.186799, 9.311216], [8.24864, 0.445726, 7.439622], [2.58203, 1.481258, 7.501128], [2.276703, 4.948557, 7.551293], [4.250354, 3.332955, 7.439622], [6.396943, 2.11405, 7.501128], [2.436842, 3.255238, 5.715678], [9.704103, 4.112697, 5.715678], [6.074605, 1.164003, 5.235558], [1.012113, 1.154788, 5.490743], [8.170922, 2.259238, 5.715678], [2.202522, -0.123639, 14.976896], [7.348899, 4.874376, 14.976896], [4.805882, -0.109802, 14.754833], [4.792045, 2.493558, 14.976896], [4.885153, 4.960552, 14.980717], [3.563527, 1.133491, 16.69953], [6.048238, -1.353095, 16.69953], [3.523099, 6.191272, 16.694297], [6.070472, 3.683967, 16.766491], [6.091769, 6.235381, 16.69953], [4.79431, 2.415612, 0.013653], [4.795397, 4.956753, 0.012443], [2.280468, -0.121375, 0.013653], [7.346635, 4.952322, 0.013653], [4.805882, -0.109802, 0.031619], [6.070472, 3.683967, 1.75123], [6.069243, 6.211617, 1.78838], [3.539762, 1.156017, 1.78838], [6.072002, -1.375622, 1.78838], [3.525333, 6.197169, 1.804518], [7.359288, 4.882169, 3.584501], [4.805882, -0.109802, 3.515861], [9.879822, 4.981798, 3.512519], [4.839124, 4.932977, 3.512519], [2.210314, -0.134028, 3.584501], [3.0898, -0.422356, 12.835192], [7.647616, 5.761655, 12.835192], [4.493328, 1.60628, 12.835192], [3.994884, 5.250771, 12.842688], [6.070472, 3.683967, 13.059532], [4.805882, -0.109802, 11.040003], [6.864991, -1.624039, 11.117327], [3.790822, 6.988095, 11.125221], [5.820826, 5.418628, 11.117327], [2.746774, 1.404434, 11.117327], [4.044124, 5.16811, 9.311216], [6.070472, 3.683967, 9.336705], [2.982012, -0.394633, 9.337987], [7.619892, 5.653867, 9.337987], [4.521052, 1.714067, 9.337987], [5.744002, 5.253885, 7.501128], [7.890591, 4.034979, 7.439622], [4.805882, -0.109802, 7.288615], [7.029734, -1.700863, 7.501128], [3.892305, 6.922208, 7.439622], [8.608868, 6.209014, 5.235558], [3.532077, 1.158921, 5.235558], [3.970022, 5.108696, 5.715678], [6.070472, 3.683967, 5.490743], [3.537159, -1.383608, 5.235558]]}, "relaxed_by_dft_angstrom": {"symbols": ["Cu", "Cu", "Cu", "Cu", "Cu", "Cu", "Cu", "Cu", "Cu", "Cu", "Cu", "Cu", "Cu", "Cu", "Cu", "Cu", "Cu", "Cu", "Cu", "Cu", "Cu", "Cu", "Cu", "Cu", "Cu", "Cu", "Cu", "Cu", "Cu", "Cu", "Cu", "Cu", "Cu", "Cu", "Cu", "Cu", "Cu", "Cu", "Cu", "Cu", "Cu", "Cu", "Cu", "Cu", "Cu", "Cu", "Cu", "Cu", "Cu", "Cu", "Cu", "Cu", "Cu", "Cu", "Cu", "Cu", "Cu", "Cu", "Cu", "Cu", "Cu", "Cu", "Cu", "Cu", "Cu", "Cu", "Cu", "Cu", "Cu", "Cu", "Cu", "Cu", "Cu", "Cu", "Cu", "Cu", "Cu", "Cu", "Cu", "Cu", "Cu", "Cu", "Cu", "Cu", "Cu", "Cu", "Cu", "Cu", "Cu", "Cu", "Cu", "Cu", "Bi", "Cu", "Cu", "Cu", "Cu", "Cu", "Cu", "Cu"], "cell": [[7.587539, -2.52918, 0.0], [2.52918, 7.587539, 0.0], [0.0, 0.0, 18.470154]], "positions": [[7.255542, 2.405817, 14.982515], [2.290263, 2.339857, 14.982515], [2.276703, 4.948557, 14.760015], [9.850681, 5.028077, 14.982515], [7.407895, -0.097434, 14.977368], [8.619848, 3.665577, 16.691805], [3.521096, 3.702358, 16.691805], [6.047859, 1.132558, 16.701963], [1.012113, 1.154788, 16.768504], [8.618042, 1.174984, 16.691805], [9.854925, 4.936656, 0.009719], [7.332567, -0.095967, 0.013477], [7.346963, 2.41006, 0.009719], [2.286019, 2.431279, 0.009719], [2.276703, 4.948557, 0.009814], [1.012113, 1.154788, 1.745744], [8.617124, 1.170959, 1.801403], [8.615823, 3.666495, 1.801403], [3.525121, 3.70144, 1.801403], [6.073546, 1.159874, 1.786009], [2.258698, 2.387094, 3.5139], [2.276703, 4.948557, 3.751768], [4.783771, 2.48097, 3.571757], [7.396655, -0.087691, 3.571757], [7.302779, 2.437382, 3.5139], [8.143417, 2.124534, 12.844796], [2.571546, 3.227733, 12.844796], [9.569398, 4.140202, 12.844796], [6.52278, 0.204997, 12.837339], [1.012113, 1.154788, 13.057665], [2.276703, 4.948557, 11.053049], [4.308789, 3.434618, 11.127349], [6.31549, 1.950342, 11.1205], [8.350303, 0.387291, 11.127349], [7.832155, 3.933316, 11.127349], [6.632496, 0.179091, 9.343602], [1.012113, 1.154788, 9.338596], [8.093289, 2.203251, 9.312277], [2.492828, 3.177604, 9.312277], [9.648116, 4.19033, 9.312277], [8.257166, 0.445683, 7.453238], [2.581263, 1.479768, 7.497375], [2.276703, 4.948557, 7.5572], [4.250397, 3.341481, 7.453238], [6.395453, 2.114817, 7.497375], [2.443231, 3.255792, 5.720546], [9.697714, 4.112143, 5.720546], [6.072487, 1.16559, 5.224316], [1.012113, 1.154788, 5.489417], [8.171476, 2.252849, 5.720546], [2.20387, -0.12217, 14.977368], [7.34743, 4.875724, 14.977368], [4.805882, -0.109802, 14.753495], [4.793514, 2.49221, 14.977368], [4.885403, 4.962118, 14.982515], [3.563521, 1.132175, 16.701963], [6.048243, -1.351779, 16.701963], [3.522902, 6.192951, 16.691805], [6.070472, 3.683967, 16.768504], [6.093085, 6.235376, 16.701963], [4.792047, 2.416882, 0.013477], [4.793981, 4.957874, 0.009719], [2.279197, -0.123637, 0.013477], [7.348897, 4.951052, 0.013477], [4.805882, -0.109802, 0.037204], [6.070472, 3.683967, 1.745744], [6.067399, 6.20806, 1.786009], [3.536206, 1.157861, 1.786009], [6.075559, -1.377466, 1.786009], [3.52382, 6.196975, 1.801403], [7.357174, 4.886964, 3.571757], [4.805882, -0.109802, 3.505434], [9.882247, 4.98084, 3.5139], [4.838166, 4.930552, 3.5139], [2.215109, -0.131914, 3.571757], [3.088985, -0.424602, 12.837339], [7.649862, 5.760839, 12.837339], [4.491083, 1.607095, 12.837339], [3.997527, 5.2434, 12.844796], [6.070472, 3.683967, 13.057665], [4.805882, -0.109802, 11.04217], [6.866027, -1.61941, 11.1205], [3.790641, 6.980643, 11.127349], [5.825455, 5.417592, 11.1205], [2.745738, 1.399805, 11.1205], [4.047656, 5.164683, 9.312277], [6.070472, 3.683967, 9.338596], [2.979269, -0.398695, 9.343602], [7.623955, 5.651123, 9.343602], [4.516989, 1.716811, 9.343602], [5.745492, 5.253117, 7.497375], [7.890548, 4.026453, 7.453238], [4.805882, -0.109802, 7.292987], [7.030502, -1.699373, 7.497375], [3.883779, 6.922251, 7.453238], [8.610455, 6.211132, 5.224316], [3.53049, 1.156803, 5.224316], [3.969468, 5.115085, 5.720546], [6.070472, 3.683967, 5.489417], [3.539277, -1.385195, 5.224316]]}}], "run_times": ["r²SCAN equation of state in the DFT code (1 atoms): 16 s on 16 vCPUs (Intel Xeon).", "vibrations with the learned potential PET-OMat (108 atoms): 66 s on 16 vCPUs (Intel Xeon).", "search for sites, and vibrations, with the learned potential PET-OMat, 4 runs (88 to 108 atoms): 89 to 333 s each on 16 vCPUs (AMD EPYC, Intel Xeon).", "r²SCAN relaxation, 13 runs (88 to 108 atoms): 35 to 552 s each on 16 vCPUs (AMD EPYC, Intel Xeon).", "search for the boundary's structure with the learned potential PET-OMat, 3 runs (88 to 100 atoms): 44 to 54 s each on 16 vCPUs (Intel Xeon)."]}